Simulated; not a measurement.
{"material": "Nb in Ta at 900 K", "family": "solutes at the grain boundaries of liners, plugs and other chip metals", "design": {"metal": "Ta", "solute": "Nb", "kelvin": 900}, "subject": "A solute's segregation to high-angle grain boundaries of a metal", "method": "The DFT code: r²SCAN with PAW at 420 eV and Gaussian smearing of 0.2 eV, extrapolated to none, with spin where the host is Co, and a starting spin on solutes that may keep one. One solute lies in a crystal of 96 to 128 atoms, or at one of three high-angle boundaries in a periodic bicrystal of 80 to 112. The learned potential PET-OMat (or PET-MAD, for Ti, and for O and F in Co, Mo and W) picks up to four sites at each, and DFT relaxes them. The boundaries' widths, the harmonic vibrations and the thermal expansion come from such a potential. White and Coghlan's isotherm combines the sites. Each energy is corrected, from DFT's stress, for the strain that the cell would release if the grain could swell or the boundary widen. The boundary's stiffness is the potential's.", "check_against_measurements": {"summary": "No usable free energy of one solute was found measured in any of these metals, so the checks are on others. On fourteen pairs in Cu, Ni, Al, Pt and Nb, the change between two solutes was 0.28 eV off, against 0.46 for predicting no change, and on ten in Fe it was 0.55 against 0.35, mostly since P and S were 1.1 and 0.7 eV too strong, with nearly every large change in the right direction. The measured values were about 0.6 of ours, so the error grows with the strength. Four pairs in hcp metals were checked, which is too few for a verdict. Ca and Y in Mg (−0.37 and −0.25 eV) were near the −0.32 and −0.27 that we derived from single boundaries' profiles (Mouhib 2024, whose own value from the peak is about −0.16, and Robson 2016). Co and Cr in Zr were too strong by 1.2 and 0.5 eV, against tracer diffusion's −0.07 and 0 (Corvalán Moya 2007), and the cause is unchecked. In an as-grown Ru film, which needn't be at equilibrium, one impurity that segregates in our calculation wasn't enriched at the boundaries (Wang and co-workers). Nothing checks the deepest site or the added volume, and the clean boundaries' energies, which the reports print, failed a check against hot metals, by threefold in W and Mo.", "properties": {"free energy of segregation to the boundaries": {"bar": "unchecked", "least_change_taken_as_resolved": "0.7 eV"}}, "failed": {"a clean boundary's energy": "an error in a change of 0.60 in the logarithm, against a bar of 0.30 and 0.50 for predicting no change"}}, "limits": "Three ordered boundaries stand for a polycrystal's. The sites fill independently, so solutes neither attract nor repel one another, beyond their own images 5 to 10 Å away. Whether the solute would dissolve or precipitate isn't tested. A site is set aside if the boundary rebuilds around it and stays so without the solute. In the small cell one grain can slide about 1 Å towards a solute. Such sites are kept, and their number is rough. A solute with no preference comes out near −0.05 eV, since the sites that are counted can make several monolayers. The boundaries in Ti, hcp Co and Au include twins or other boundaries of low energy, since some that are more general rebuild in the potential. r²SCAN in the DFT code gives hcp Co a fault of −75 mJ/m², against a measured 27 (Korner 1983), and magnetises Pd, which is held nonmagnetic here. The causes are unchecked. A solute with spin starts from one state in each cell, and no lower one is sought. In test cells of non-magnetic metals, of which only Cu's had a grain boundary, other starts lowered none by more than 0.13 eV, except Co in Au (0.7 eV). At the twist boundaries of Ti and hcp Co, the k-mesh lacks some of the cell's symmetry along its long axis, which the DFT code may warn of. The effect wasn't measured.", "values": [{"property": "volume that one dissolved atom adds", "value": -0.047, "unit": "Å³"}, {"property": "free energy of segregation to the boundaries", "value": -0.18, "unit": "eV"}, {"property": "segregation energy at the deepest site that was calculated", "value": -0.113, "unit": "eV"}], "free_energy_of_segregation_eV_by_kelvin": {"400": -0.119, "500": -0.13, "600": -0.142, "700": -0.155, "800": -0.168, "900": -0.18}, "report": "Ta is bcc here, with a = 3.305 Å and a bulk modulus of 202 GPa.\nIn the grain, Nb (in place of one Ta, 14 neighbours at 2.85–3.32 Å and the next at 4.67) changes the volume by -0.05 Å³, or -0% of one Ta atom's. The learned potential PET-OMat relaxed that cell, and r²SCAN's forces on it were too small to ask for a further step.\nThe energy to move one Nb from the grain to each site, without vibrations, so that a negative one attracts it. The learned potential PET-OMat picked and first relaxed these sites, and r²SCAN in the DFT code relaxed them further wherever its forces asked for that. A site's number names a place in that clean boundary, and is the same for every solute in this metal. Its count can take in other sites that are nearly alike.\n  Σ11(332) tilt, clean 1.24 J/m² at 0 K:\n    -0.08 eV, counted as 7.8 sites/nm² (in place of one Ta, 0.0 Å from site 5, 14 neighbours at 2.65–3.58 Å and the next at 4.53)\n    -0.06 eV, counted as 15.6 sites/nm² (in place of one Ta, 0.3 Å from site 1, with like sites only 3.05 Å apart, 12 neighbours at 2.60–3.31 Å and the next at 3.79)\n    -0.01 eV, counted as 15.6 sites/nm² (in place of one Ta, 0.4 Å from site 4, 16 neighbours at 2.81–3.79 Å and the next at 4.54)\n  Σ5(310) tilt, clean 1.55 J/m² at 0 K:\n    -0.09 eV, counted as 11.6 sites/nm² (in place of one Ta, 0.0 Å from site 1, with like sites only 2.94 Å apart, 7 neighbours at 2.64–3.12 Å and the next at 3.27)\n    -0.05 eV, counted as 11.6 sites/nm² (in place of one Ta, 0.1 Å from site 2, 13 neighbours at 2.65–3.49 Å and the next at 4.49)\n    -0.03 eV, counted as 11.6 sites/nm² (in place of one Ta, 0.0 Å from site 3, 14 neighbours at 2.79–3.67 Å and the next at 4.47)\n  Σ5(210) tilt, clean 1.50 J/m² at 0 K:\n    -0.11 eV, counted as 8.2 sites/nm² (in place of one Ta, 0.0 Å from site 4, 13 neighbours at 2.68–3.62 Å and the next at 4.10)\n    -0.06 eV, counted as 8.2 sites/nm² (in place of one Ta, 0.1 Å from site 3, with like sites only 2.63 Å apart, 12 neighbours at 2.59–3.33 Å and the next at 4.16)\n    -0.02 eV, counted as 4.1 sites/nm² (in place of one Ta, 0.0 Å from site 1, 16 neighbours at 2.83–3.79 Å and the next at 4.85)\nTo the three boundaries together, at 900 K and a quarter of a monolayer, the free energy of segregation is -0.18 eV. It would be -0.14 without the vibrations and thermal expansion, which are the learned potential's, on the structures that it relaxed.", "cells": [{"cell": "clean grain", "k_mesh": [4, 4, 4], "energy_eV": -1272872.4726593425, "stress_GPa": [[-0.051, 0.0, -0.0], [0.0, -0.051, 0.0], [-0.0, 0.0, -0.051]], "total_site_moment_bohr_magnetons": 0.0, "start_made_by": "the ideal lattice", "start_angstrom": {"symbols": ["Ta", "Ta", "Ta", "Ta", "Ta", "Ta", "Ta", "Ta", "Ta", "Ta", "Ta", "Ta", "Ta", "Ta", "Ta", "Ta", "Ta", "Ta", "Ta", "Ta", "Ta", "Ta", "Ta", "Ta", "Ta", "Ta", "Ta", "Ta", "Ta", "Ta", "Ta", "Ta", "Ta", "Ta", "Ta", "Ta", "Ta", "Ta", "Ta", "Ta", "Ta", "Ta", "Ta", "Ta", "Ta", "Ta", "Ta", "Ta", "Ta", "Ta", "Ta", "Ta", "Ta", "Ta", "Ta", "Ta", "Ta", "Ta", "Ta", "Ta", "Ta", "Ta", "Ta", "Ta", "Ta", "Ta", "Ta", "Ta", "Ta", "Ta", "Ta", "Ta", "Ta", "Ta", "Ta", "Ta", "Ta", "Ta", "Ta", "Ta", "Ta", "Ta", "Ta", "Ta", "Ta", "Ta", "Ta", "Ta", "Ta", "Ta", "Ta", "Ta", "Ta", "Ta", "Ta", "Ta", "Ta", "Ta", "Ta", "Ta", "Ta", "Ta", "Ta", "Ta", "Ta", "Ta", "Ta", "Ta", "Ta", "Ta", "Ta", "Ta", "Ta", "Ta", "Ta", "Ta", "Ta", "Ta", "Ta", "Ta", "Ta", "Ta", "Ta", "Ta", "Ta", "Ta", "Ta", "Ta"], "cell": [[13.2208, 0.0, 0.0], [0.0, 13.2208, 0.0], [0.0, 0.0, 13.2208]], "positions": [[0.0, 0.0, 0.0], [1.6526, 1.6526, 1.6526], [0.0, 0.0, 3.3052], [1.6526, 1.6526, 4.9578], [0.0, 0.0, 6.6104], [1.6526, 1.6526, 8.263], [0.0, 0.0, 9.9156], [1.6526, 1.6526, 11.5682], [0.0, 3.3052, 0.0], [1.6526, 4.9578, 1.6526], [0.0, 3.3052, 3.3052], [1.6526, 4.9578, 4.9578], [0.0, 3.3052, 6.6104], [1.6526, 4.9578, 8.263], [0.0, 3.3052, 9.9156], [1.6526, 4.9578, 11.5682], [0.0, 6.6104, 0.0], [1.6526, 8.263, 1.6526], [0.0, 6.6104, 3.3052], [1.6526, 8.263, 4.9578], [0.0, 6.6104, 6.6104], [1.6526, 8.263, 8.263], [0.0, 6.6104, 9.9156], [1.6526, 8.263, 11.5682], [0.0, 9.9156, 0.0], [1.6526, 11.5682, 1.6526], [0.0, 9.9156, 3.3052], [1.6526, 11.5682, 4.9578], [0.0, 9.9156, 6.6104], [1.6526, 11.5682, 8.263], [0.0, 9.9156, 9.9156], [1.6526, 11.5682, 11.5682], [3.3052, 0.0, 0.0], [4.9578, 1.6526, 1.6526], [3.3052, 0.0, 3.3052], [4.9578, 1.6526, 4.9578], [3.3052, 0.0, 6.6104], [4.9578, 1.6526, 8.263], [3.3052, 0.0, 9.9156], [4.9578, 1.6526, 11.5682], [3.3052, 3.3052, 0.0], [4.9578, 4.9578, 1.6526], [3.3052, 3.3052, 3.3052], [4.9578, 4.9578, 4.9578], [3.3052, 3.3052, 6.6104], [4.9578, 4.9578, 8.263], [3.3052, 3.3052, 9.9156], [4.9578, 4.9578, 11.5682], [3.3052, 6.6104, 0.0], [4.9578, 8.263, 1.6526], [3.3052, 6.6104, 3.3052], [4.9578, 8.263, 4.9578], [3.3052, 6.6104, 6.6104], [4.9578, 8.263, 8.263], [3.3052, 6.6104, 9.9156], [4.9578, 8.263, 11.5682], [3.3052, 9.9156, 0.0], [4.9578, 11.5682, 1.6526], [3.3052, 9.9156, 3.3052], [4.9578, 11.5682, 4.9578], [3.3052, 9.9156, 6.6104], [4.9578, 11.5682, 8.263], [3.3052, 9.9156, 9.9156], [4.9578, 11.5682, 11.5682], [6.6104, 0.0, 0.0], [8.263, 1.6526, 1.6526], [6.6104, 0.0, 3.3052], [8.263, 1.6526, 4.9578], [6.6104, 0.0, 6.6104], [8.263, 1.6526, 8.263], [6.6104, 0.0, 9.9156], [8.263, 1.6526, 11.5682], [6.6104, 3.3052, 0.0], [8.263, 4.9578, 1.6526], [6.6104, 3.3052, 3.3052], [8.263, 4.9578, 4.9578], [6.6104, 3.3052, 6.6104], [8.263, 4.9578, 8.263], [6.6104, 3.3052, 9.9156], [8.263, 4.9578, 11.5682], [6.6104, 6.6104, 0.0], [8.263, 8.263, 1.6526], [6.6104, 6.6104, 3.3052], [8.263, 8.263, 4.9578], [6.6104, 6.6104, 6.6104], [8.263, 8.263, 8.263], [6.6104, 6.6104, 9.9156], [8.263, 8.263, 11.5682], [6.6104, 9.9156, 0.0], [8.263, 11.5682, 1.6526], [6.6104, 9.9156, 3.3052], [8.263, 11.5682, 4.9578], [6.6104, 9.9156, 6.6104], [8.263, 11.5682, 8.263], [6.6104, 9.9156, 9.9156], [8.263, 11.5682, 11.5682], [9.9156, 0.0, 0.0], [11.5682, 1.6526, 1.6526], [9.9156, 0.0, 3.3052], [11.5682, 1.6526, 4.9578], [9.9156, 0.0, 6.6104], [11.5682, 1.6526, 8.263], [9.9156, 0.0, 9.9156], [11.5682, 1.6526, 11.5682], [9.9156, 3.3052, 0.0], [11.5682, 4.9578, 1.6526], [9.9156, 3.3052, 3.3052], [11.5682, 4.9578, 4.9578], [9.9156, 3.3052, 6.6104], [11.5682, 4.9578, 8.263], [9.9156, 3.3052, 9.9156], [11.5682, 4.9578, 11.5682], [9.9156, 6.6104, 0.0], [11.5682, 8.263, 1.6526], [9.9156, 6.6104, 3.3052], [11.5682, 8.263, 4.9578], [9.9156, 6.6104, 6.6104], [11.5682, 8.263, 8.263], [9.9156, 6.6104, 9.9156], [11.5682, 8.263, 11.5682], [9.9156, 9.9156, 0.0], [11.5682, 11.5682, 1.6526], [9.9156, 9.9156, 3.3052], [11.5682, 11.5682, 4.9578], [9.9156, 9.9156, 6.6104], [11.5682, 11.5682, 8.263], [9.9156, 9.9156, 9.9156], [11.5682, 11.5682, 11.5682]]}, "relaxed_by_dft_angstrom": {"symbols": ["Ta", "Ta", "Ta", "Ta", "Ta", "Ta", "Ta", "Ta", "Ta", "Ta", "Ta", "Ta", "Ta", "Ta", "Ta", "Ta", "Ta", "Ta", "Ta", "Ta", "Ta", "Ta", "Ta", "Ta", "Ta", "Ta", "Ta", "Ta", "Ta", "Ta", "Ta", "Ta", "Ta", "Ta", "Ta", "Ta", "Ta", "Ta", "Ta", "Ta", "Ta", "Ta", "Ta", "Ta", "Ta", "Ta", "Ta", "Ta", "Ta", "Ta", "Ta", "Ta", "Ta", "Ta", "Ta", "Ta", "Ta", "Ta", "Ta", "Ta", "Ta", "Ta", "Ta", "Ta", "Ta", "Ta", "Ta", "Ta", "Ta", "Ta", "Ta", "Ta", "Ta", "Ta", "Ta", "Ta", "Ta", "Ta", "Ta", "Ta", "Ta", "Ta", "Ta", "Ta", "Ta", "Ta", "Ta", "Ta", "Ta", "Ta", "Ta", "Ta", "Ta", "Ta", "Ta", "Ta", "Ta", "Ta", "Ta", "Ta", "Ta", "Ta", "Ta", "Ta", "Ta", "Ta", "Ta", "Ta", "Ta", "Ta", "Ta", "Ta", "Ta", "Ta", "Ta", "Ta", "Ta", "Ta", "Ta", "Ta", "Ta", "Ta", "Ta", "Ta", "Ta", "Ta", "Ta", "Ta"], "cell": [[13.2208, 0.0, 0.0], [0.0, 13.2208, 0.0], [0.0, 0.0, 13.2208]], "positions": [[-0.0, -0.0, -0.0], [1.6526, 1.6526, 1.6526], [-0.0, -0.0, 3.3052], [1.6526, 1.6526, 4.9578], [-0.0, -0.0, 6.6104], [1.6526, 1.6526, 8.263], [-0.0, -0.0, 9.9156], [1.6526, 1.6526, 11.5682], [-0.0, 3.3052, -0.0], [1.6526, 4.9578, 1.6526], [-0.0, 3.3052, 3.3052], [1.6526, 4.9578, 4.9578], [-0.0, 3.3052, 6.6104], [1.6526, 4.9578, 8.263], [-0.0, 3.3052, 9.9156], [1.6526, 4.9578, 11.5682], [-0.0, 6.6104, -0.0], [1.6526, 8.263, 1.6526], [-0.0, 6.6104, 3.3052], [1.6526, 8.263, 4.9578], [-0.0, 6.6104, 6.6104], [1.6526, 8.263, 8.263], [-0.0, 6.6104, 9.9156], [1.6526, 8.263, 11.5682], [-0.0, 9.9156, -0.0], [1.6526, 11.5682, 1.6526], [-0.0, 9.9156, 3.3052], [1.6526, 11.5682, 4.9578], [-0.0, 9.9156, 6.6104], [1.6526, 11.5682, 8.263], [-0.0, 9.9156, 9.9156], [1.6526, 11.5682, 11.5682], [3.3052, -0.0, -0.0], [4.9578, 1.6526, 1.6526], [3.3052, -0.0, 3.3052], [4.9578, 1.6526, 4.9578], [3.3052, -0.0, 6.6104], [4.9578, 1.6526, 8.263], [3.3052, -0.0, 9.9156], [4.9578, 1.6526, 11.5682], [3.3052, 3.3052, -0.0], [4.9578, 4.9578, 1.6526], [3.3052, 3.3052, 3.3052], [4.9578, 4.9578, 4.9578], [3.3052, 3.3052, 6.6104], [4.9578, 4.9578, 8.263], [3.3052, 3.3052, 9.9156], [4.9578, 4.9578, 11.5682], [3.3052, 6.6104, -0.0], [4.9578, 8.263, 1.6526], [3.3052, 6.6104, 3.3052], [4.9578, 8.263, 4.9578], [3.3052, 6.6104, 6.6104], [4.9578, 8.263, 8.263], [3.3052, 6.6104, 9.9156], [4.9578, 8.263, 11.5682], [3.3052, 9.9156, -0.0], [4.9578, 11.5682, 1.6526], [3.3052, 9.9156, 3.3052], [4.9578, 11.5682, 4.9578], [3.3052, 9.9156, 6.6104], [4.9578, 11.5682, 8.263], [3.3052, 9.9156, 9.9156], [4.9578, 11.5682, 11.5682], [6.6104, -0.0, -0.0], [8.263, 1.6526, 1.6526], [6.6104, -0.0, 3.3052], [8.263, 1.6526, 4.9578], [6.6104, -0.0, 6.6104], [8.263, 1.6526, 8.263], [6.6104, -0.0, 9.9156], [8.263, 1.6526, 11.5682], [6.6104, 3.3052, -0.0], [8.263, 4.9578, 1.6526], [6.6104, 3.3052, 3.3052], [8.263, 4.9578, 4.9578], [6.6104, 3.3052, 6.6104], [8.263, 4.9578, 8.263], [6.6104, 3.3052, 9.9156], [8.263, 4.9578, 11.5682], [6.6104, 6.6104, -0.0], [8.263, 8.263, 1.6526], [6.6104, 6.6104, 3.3052], [8.263, 8.263, 4.9578], [6.6104, 6.6104, 6.6104], [8.263, 8.263, 8.263], [6.6104, 6.6104, 9.9156], [8.263, 8.263, 11.5682], [6.6104, 9.9156, -0.0], [8.263, 11.5682, 1.6526], [6.6104, 9.9156, 3.3052], [8.263, 11.5682, 4.9578], [6.6104, 9.9156, 6.6104], [8.263, 11.5682, 8.263], [6.6104, 9.9156, 9.9156], [8.263, 11.5682, 11.5682], [9.9156, -0.0, -0.0], [11.5682, 1.6526, 1.6526], [9.9156, -0.0, 3.3052], [11.5682, 1.6526, 4.9578], [9.9156, -0.0, 6.6104], [11.5682, 1.6526, 8.263], [9.9156, -0.0, 9.9156], [11.5682, 1.6526, 11.5682], [9.9156, 3.3052, -0.0], [11.5682, 4.9578, 1.6526], [9.9156, 3.3052, 3.3052], [11.5682, 4.9578, 4.9578], [9.9156, 3.3052, 6.6104], [11.5682, 4.9578, 8.263], [9.9156, 3.3052, 9.9156], [11.5682, 4.9578, 11.5682], [9.9156, 6.6104, -0.0], [11.5682, 8.263, 1.6526], [9.9156, 6.6104, 3.3052], [11.5682, 8.263, 4.9578], [9.9156, 6.6104, 6.6104], [11.5682, 8.263, 8.263], [9.9156, 6.6104, 9.9156], [11.5682, 8.263, 11.5682], [9.9156, 9.9156, -0.0], [11.5682, 11.5682, 1.6526], [9.9156, 9.9156, 3.3052], [11.5682, 11.5682, 4.9578], [9.9156, 9.9156, 6.6104], [11.5682, 11.5682, 8.263], [9.9156, 9.9156, 9.9156], [11.5682, 11.5682, 11.5682]]}}, {"cell": "grain with one Nb", "site": "in place of one Ta, 14 neighbours at 2.85–3.32 Å and the next at 4.67", "energy_from_the_grain_eV": 0.0, "k_mesh": [4, 4, 4], "energy_eV": -1267491.791501739, "stress_GPa": [[-0.0469, -0.0, -0.0], [-0.0, -0.0469, -0.0], [-0.0, -0.0, -0.0469]], "total_site_moment_bohr_magnetons": 0.0, "start_made_by": "relaxation in the learned potential PET-OMat", "start_angstrom": {"symbols": ["Nb", "Ta", "Ta", "Ta", "Ta", "Ta", "Ta", "Ta", "Ta", "Ta", "Ta", "Ta", "Ta", "Ta", "Ta", "Ta", "Ta", "Ta", "Ta", "Ta", "Ta", "Ta", "Ta", "Ta", "Ta", "Ta", "Ta", "Ta", "Ta", "Ta", "Ta", "Ta", "Ta", "Ta", "Ta", "Ta", "Ta", "Ta", "Ta", "Ta", "Ta", "Ta", "Ta", "Ta", "Ta", "Ta", "Ta", "Ta", "Ta", "Ta", "Ta", "Ta", "Ta", "Ta", "Ta", "Ta", "Ta", "Ta", "Ta", "Ta", "Ta", "Ta", "Ta", "Ta", "Ta", "Ta", "Ta", "Ta", "Ta", "Ta", "Ta", "Ta", "Ta", "Ta", "Ta", "Ta", "Ta", "Ta", "Ta", "Ta", "Ta", "Ta", "Ta", "Ta", "Ta", "Ta", "Ta", "Ta", "Ta", "Ta", "Ta", "Ta", "Ta", "Ta", "Ta", "Ta", "Ta", "Ta", "Ta", "Ta", "Ta", "Ta", "Ta", "Ta", "Ta", "Ta", "Ta", "Ta", "Ta", "Ta", "Ta", "Ta", "Ta", "Ta", "Ta", "Ta", "Ta", "Ta", "Ta", "Ta", "Ta", "Ta", "Ta", "Ta", "Ta", "Ta", "Ta", "Ta"], "cell": [[13.2208, 0.0, 0.0], [0.0, 13.2208, 0.0], [0.0, 0.0, 13.2208]], "positions": [[0.000457, 0.001355, 0.004553], [1.648235, 1.649134, 1.652331], [0.000457, 0.001355, 3.328493], [1.655168, 1.656066, 4.963037], [0.000457, 0.001355, 6.614953], [1.655168, 1.656066, 8.266869], [0.000457, 0.001355, 9.901412], [1.648235, 1.649134, 11.577575], [0.000457, 3.325296, 0.004553], [1.655168, 4.95984, 1.659264], [0.000457, 3.303878, 3.307076], [1.652557, 4.959312, 4.962509], [0.000457, 3.306585, 6.614953], [1.652557, 4.959312, 8.267396], [0.000457, 3.303878, 9.92283], [1.655168, 4.95984, 11.570642], [0.000457, 6.611755, 0.004553], [1.655168, 8.263671, 1.659264], [0.000457, 6.611755, 3.309783], [1.652557, 8.264199, 4.962509], [0.000457, 6.611755, 6.614953], [1.652557, 8.264199, 8.267396], [0.000457, 6.611755, 9.920123], [1.655168, 8.263671, 11.570642], [0.000457, 9.898215, 0.004553], [1.648235, 11.574377, 1.652331], [0.000457, 9.919632, 3.307076], [1.655168, 11.567445, 4.963037], [0.000457, 9.916925, 6.614953], [1.655168, 11.567445, 8.266869], [0.000457, 9.919632, 9.92283], [1.648235, 11.574377, 11.577575], [3.324398, 0.001355, 0.004553], [4.958941, 1.656066, 1.659264], [3.30298, 0.001355, 3.307076], [4.958414, 1.653455, 4.962509], [3.305687, 0.001355, 6.614953], [4.958414, 1.653455, 8.267396], [3.30298, 0.001355, 9.92283], [4.958941, 1.656066, 11.570642], [3.30298, 3.303878, 0.004553], [4.958414, 4.959312, 1.656653], [3.303437, 3.304335, 3.307532], [4.958062, 4.95896, 4.962157], [3.306034, 3.306932, 6.614953], [4.958062, 4.95896, 8.267748], [3.303437, 3.304335, 9.922373], [4.958414, 4.959312, 11.573253], [3.305687, 6.611755, 0.004553], [4.958414, 8.264199, 1.656653], [3.306034, 6.611755, 3.31013], [4.958062, 8.264551, 4.962157], [3.306729, 6.611755, 6.614953], [4.958062, 8.264551, 8.267748], [3.306034, 6.611755, 9.919776], [4.958414, 8.264199, 11.573253], [3.30298, 9.919632, 0.004553], [4.958941, 11.567445, 1.659264], [3.303437, 9.919176, 3.307532], [4.958414, 11.570056, 4.962509], [3.306034, 9.916579, 6.614953], [4.958414, 11.570056, 8.267396], [3.303437, 9.919176, 9.922373], [4.958941, 11.567445, 11.570642], [6.610857, 0.001355, 0.004553], [8.262773, 1.656066, 1.659264], [6.610857, 0.001355, 3.309783], [8.263301, 1.653455, 4.962509], [6.610857, 0.001355, 6.614953], [8.263301, 1.653455, 8.267396], [6.610857, 0.001355, 9.920123], [8.262773, 1.656066, 11.570642], [6.610857, 3.306585, 0.004553], [8.263301, 4.959312, 1.656653], [6.610857, 3.306932, 3.31013], [8.263653, 4.95896, 4.962157], [6.610857, 3.307627, 6.614953], [8.263653, 4.95896, 8.267748], [6.610857, 3.306932, 9.919776], [8.263301, 4.959312, 11.573253], [6.610857, 6.611755, 0.004553], [8.263301, 8.264199, 1.656653], [6.610857, 6.611755, 3.310825], [8.263653, 8.264551, 4.962157], [6.610857, 6.611755, 6.614953], [8.263653, 8.264551, 8.267748], [6.610857, 6.611755, 9.919081], [8.263301, 8.264199, 11.573253], [6.610857, 9.916925, 0.004553], [8.262773, 11.567445, 1.659264], [6.610857, 9.916579, 3.31013], [8.263301, 11.570056, 4.962509], [6.610857, 9.915883, 6.614953], [8.263301, 11.570056, 8.267396], [6.610857, 9.916579, 9.919776], [8.262773, 11.567445, 11.570642], [9.897317, 0.001355, 0.004553], [11.573479, 1.649134, 1.652331], [9.918734, 0.001355, 3.307076], [11.566546, 1.656066, 4.963037], [9.916027, 0.001355, 6.614953], [11.566546, 1.656066, 8.266869], [9.918734, 0.001355, 9.92283], [11.573479, 1.649134, 11.577575], [9.918734, 3.303878, 0.004553], [11.566546, 4.95984, 1.659264], [9.918278, 3.304335, 3.307532], [11.569157, 4.959312, 4.962509], [9.915681, 3.306932, 6.614953], [11.569157, 4.959312, 8.267396], [9.918278, 3.304335, 9.922373], [11.566546, 4.95984, 11.570642], [9.916027, 6.611755, 0.004553], [11.566546, 8.263671, 1.659264], [9.915681, 6.611755, 3.31013], [11.569157, 8.264199, 4.962509], [9.914985, 6.611755, 6.614953], [11.569157, 8.264199, 8.267396], [9.915681, 6.611755, 9.919776], [11.566546, 8.263671, 11.570642], [9.918734, 9.919632, 0.004553], [11.573479, 11.574377, 1.652331], [9.918278, 9.919176, 3.307532], [11.566546, 11.567445, 4.963037], [9.915681, 9.916579, 6.614953], [11.566546, 11.567445, 8.266869], [9.918278, 9.919176, 9.922373], [11.573479, 11.574377, 11.577575]]}, "relaxed_by_dft_angstrom": {"symbols": ["Nb", "Ta", "Ta", "Ta", "Ta", "Ta", "Ta", "Ta", "Ta", "Ta", "Ta", "Ta", "Ta", "Ta", "Ta", "Ta", "Ta", "Ta", "Ta", "Ta", "Ta", "Ta", "Ta", "Ta", "Ta", "Ta", "Ta", "Ta", "Ta", "Ta", "Ta", "Ta", "Ta", "Ta", "Ta", "Ta", "Ta", "Ta", "Ta", "Ta", "Ta", "Ta", "Ta", "Ta", "Ta", "Ta", "Ta", "Ta", "Ta", "Ta", "Ta", "Ta", "Ta", "Ta", "Ta", "Ta", "Ta", "Ta", "Ta", "Ta", "Ta", "Ta", "Ta", "Ta", "Ta", "Ta", "Ta", "Ta", "Ta", "Ta", "Ta", "Ta", "Ta", "Ta", "Ta", "Ta", "Ta", "Ta", "Ta", "Ta", "Ta", "Ta", "Ta", "Ta", "Ta", "Ta", "Ta", "Ta", "Ta", "Ta", "Ta", "Ta", "Ta", "Ta", "Ta", "Ta", "Ta", "Ta", "Ta", "Ta", "Ta", "Ta", "Ta", "Ta", "Ta", "Ta", "Ta", "Ta", "Ta", "Ta", "Ta", "Ta", "Ta", "Ta", "Ta", "Ta", "Ta", "Ta", "Ta", "Ta", "Ta", "Ta", "Ta", "Ta", "Ta", "Ta", "Ta", "Ta"], "cell": [[13.2208, 0.0, 0.0], [0.0, 13.2208, 0.0], [0.0, 0.0, 13.2208]], "positions": [[0.000457, 0.001355, 0.004553], [1.648235, 1.649133, 1.652331], [0.000457, 0.001355, 3.328493], [1.655168, 1.656066, 4.963037], [0.000457, 0.001355, 6.614953], [1.655168, 1.656066, 8.266869], [0.000457, 0.001355, 9.901412], [1.648235, 1.649133, 11.577575], [0.000457, 3.325296, 0.004553], [1.655168, 4.959839, 1.659264], [0.000457, 3.303878, 3.307076], [1.652557, 4.959312, 4.962509], [0.000457, 3.306585, 6.614953], [1.652557, 4.959312, 8.267396], [0.000457, 3.303878, 9.92283], [1.655168, 4.959839, 11.570642], [0.000457, 6.611755, 0.004553], [1.655168, 8.263671, 1.659264], [0.000457, 6.611755, 3.309783], [1.652557, 8.264199, 4.962509], [0.000457, 6.611755, 6.614953], [1.652557, 8.264199, 8.267396], [0.000457, 6.611755, 9.920123], [1.655168, 8.263671, 11.570642], [0.000457, 9.898215, 0.004553], [1.648235, 11.574377, 1.652331], [0.000457, 9.919632, 3.307076], [1.655168, 11.567444, 4.963037], [0.000457, 9.916925, 6.614953], [1.655168, 11.567444, 8.266869], [0.000457, 9.919632, 9.92283], [1.648235, 11.574377, 11.577575], [3.324398, 0.001355, 0.004553], [4.958941, 1.656066, 1.659264], [3.30298, 0.001355, 3.307076], [4.958414, 1.653455, 4.962509], [3.305687, 0.001355, 6.614953], [4.958414, 1.653455, 8.267396], [3.30298, 0.001355, 9.92283], [4.958941, 1.656066, 11.570642], [3.30298, 3.303878, 0.004553], [4.958414, 4.959312, 1.656653], [3.303437, 3.304335, 3.307532], [4.958062, 4.95896, 4.962157], [3.306034, 3.306932, 6.614953], [4.958062, 4.95896, 8.267748], [3.303437, 3.304335, 9.922373], [4.958414, 4.959312, 11.573253], [3.305687, 6.611755, 0.004553], [4.958414, 8.264199, 1.656653], [3.306034, 6.611755, 3.31013], [4.958062, 8.264551, 4.962157], [3.306729, 6.611755, 6.614953], [4.958062, 8.264551, 8.267748], [3.306034, 6.611755, 9.919776], [4.958414, 8.264199, 11.573253], [3.30298, 9.919632, 0.004553], [4.958941, 11.567444, 1.659264], [3.303437, 9.919176, 3.307532], [4.958414, 11.570055, 4.962509], [3.306034, 9.916579, 6.614953], [4.958414, 11.570055, 8.267396], [3.303437, 9.919176, 9.922373], [4.958941, 11.567444, 11.570642], [6.610857, 0.001355, 0.004553], [8.262773, 1.656066, 1.659264], [6.610857, 0.001355, 3.309783], [8.263301, 1.653455, 4.962509], [6.610857, 0.001355, 6.614953], [8.263301, 1.653455, 8.267396], [6.610857, 0.001355, 9.920123], [8.262773, 1.656066, 11.570642], [6.610857, 3.306585, 0.004553], [8.263301, 4.959312, 1.656653], [6.610857, 3.306932, 3.31013], [8.263653, 4.95896, 4.962157], [6.610857, 3.307627, 6.614953], [8.263653, 4.95896, 8.267748], [6.610857, 3.306932, 9.919776], [8.263301, 4.959312, 11.573253], [6.610857, 6.611755, 0.004553], [8.263301, 8.264199, 1.656653], [6.610857, 6.611755, 3.310825], [8.263653, 8.264551, 4.962157], [6.610857, 6.611755, 6.614953], [8.263653, 8.264551, 8.267748], [6.610857, 6.611755, 9.919081], [8.263301, 8.264199, 11.573253], [6.610857, 9.916925, 0.004553], [8.262773, 11.567444, 1.659264], [6.610857, 9.916579, 3.31013], [8.263301, 11.570055, 4.962509], [6.610857, 9.915883, 6.614953], [8.263301, 11.570055, 8.267396], [6.610857, 9.916579, 9.919776], [8.262773, 11.567444, 11.570642], [9.897317, 0.001355, 0.004553], [11.573479, 1.649133, 1.652331], [9.918734, 0.001355, 3.307076], [11.566546, 1.656066, 4.963037], [9.916027, 0.001355, 6.614953], [11.566546, 1.656066, 8.266869], [9.918734, 0.001355, 9.92283], [11.573479, 1.649133, 11.577575], [9.918734, 3.303878, 0.004553], [11.566546, 4.959839, 1.659264], [9.918278, 3.304335, 3.307532], [11.569157, 4.959312, 4.962509], [9.91568, 3.306932, 6.614953], [11.569157, 4.959312, 8.267396], [9.918278, 3.304335, 9.922373], [11.566546, 4.959839, 11.570642], [9.916027, 6.611755, 0.004553], [11.566546, 8.263671, 1.659264], [9.91568, 6.611755, 3.31013], [11.569157, 8.264199, 4.962509], [9.914985, 6.611755, 6.614953], [11.569157, 8.264199, 8.267396], [9.91568, 6.611755, 9.919776], [11.566546, 8.263671, 11.570642], [9.918734, 9.919632, 0.004553], [11.573479, 11.574377, 1.652331], [9.918278, 9.919176, 3.307532], [11.566546, 11.567444, 4.963037], [9.91568, 9.916579, 6.614953], [11.566546, 11.567444, 8.266869], [9.918278, 9.919176, 9.922373], [11.573479, 11.574377, 11.577575]]}}, {"cell": "clean Σ11(332) tilt boundary", "k_mesh": [4, 6, 1], "energy_eV": -795537.3763485311, "stress_GPa": [[-1.1712, 0.0, -0.0], [0.0, -0.2354, -0.0], [-0.0, -0.0, 0.5971]], "total_site_moment_bohr_magnetons": 0.0, "start_made_by": "relaxation in the learned potential PET-OMat", "start_angstrom": {"symbols": ["Ta", "Ta", "Ta", "Ta", "Ta", "Ta", "Ta", "Ta", "Ta", "Ta", "Ta", "Ta", "Ta", "Ta", "Ta", "Ta", "Ta", "Ta", "Ta", "Ta", "Ta", "Ta", "Ta", "Ta", "Ta", "Ta", "Ta", "Ta", "Ta", "Ta", "Ta", "Ta", "Ta", "Ta", "Ta", "Ta", "Ta", "Ta", "Ta", "Ta", "Ta", "Ta", "Ta", "Ta", "Ta", "Ta", "Ta", "Ta", "Ta", "Ta", "Ta", "Ta", "Ta", "Ta", "Ta", "Ta", "Ta", "Ta", "Ta", "Ta", "Ta", "Ta", "Ta", "Ta", "Ta", "Ta", "Ta", "Ta", "Ta", "Ta", "Ta", "Ta", "Ta", "Ta", "Ta", "Ta", "Ta", "Ta", "Ta", "Ta"], "cell": [[9.348517, -0.0, 0.0], [0.0, 5.481054, 0.0], [0.0, 0.0, 28.438871]], "positions": [[5.85317, 3.288017, 21.998238], [8.190299, 1.697845, 22.157247], [5.85317, 0.303761, 23.309575], [8.190299, 4.204985, 23.75922], [5.85317, 2.772866, 24.645534], [8.190299, 1.244891, 25.220324], [5.85317, 5.255271, 26.006333], [8.190299, 3.755041, 26.669525], [5.85317, 2.259734, 27.398179], [8.190299, 0.774273, 28.089296], [1.178911, 4.753083, 0.368578], [3.51604, 3.267622, 1.059695], [1.178911, 1.772315, 1.788349], [3.51604, 0.272085, 2.45154], [1.178911, 4.282465, 3.23755], [3.51604, 2.75449, 3.81234], [1.178911, 1.322371, 4.698653], [3.51604, 5.223596, 5.148298], [1.178911, 3.829511, 6.300626], [3.51604, 2.239339, 6.459635], [5.85317, 0.54749, 20.679071], [3.51604, 4.438372, 20.520062], [5.85317, 3.044288, 19.367734], [3.51604, 1.464458, 18.918089], [5.85317, 0.032339, 18.031776], [3.51604, 3.985418, 17.456985], [5.85317, 2.514744, 16.670976], [3.51604, 1.014514, 16.007784], [5.85317, 5.000261, 15.27913], [3.51604, 3.5148, 14.588013], [5.85317, 2.012556, 13.86986], [3.51604, 0.527095, 13.178743], [5.85317, 4.512842, 12.450089], [3.51604, 3.012612, 11.786898], [5.85317, 1.541938, 11.000888], [3.51604, 5.495017, 10.426098], [5.85317, 4.062898, 9.539785], [3.51604, 2.483068, 9.09014], [5.85317, 1.088984, 7.937812], [3.51604, 4.979866, 7.778803], [1.178911, 3.288017, 21.998238], [3.51604, 1.697845, 22.157247], [1.178911, 0.303761, 23.309575], [3.51604, 4.204985, 23.75922], [1.178911, 2.772866, 24.645534], [3.51604, 1.244891, 25.220324], [1.178911, 5.255271, 26.006333], [3.51604, 3.755041, 26.669525], [1.178911, 2.259734, 27.398179], [3.51604, 0.774273, 28.089296], [5.85317, 4.753083, 0.368578], [8.190299, 3.267622, 1.059695], [5.85317, 1.772315, 1.788349], [8.190299, 0.272085, 2.45154], [5.85317, 4.282465, 3.23755], [8.190299, 2.75449, 3.81234], [5.85317, 1.322371, 4.698653], [8.190299, 5.223596, 5.148298], [5.85317, 3.829511, 6.300626], [8.190299, 2.239339, 6.459635], [1.178911, 0.54749, 20.679071], [8.190299, 4.438372, 20.520062], [1.178911, 3.044288, 19.367734], [8.190299, 1.464458, 18.918089], [1.178911, 0.032339, 18.031776], [8.190299, 3.985418, 17.456985], [1.178911, 2.514744, 16.670976], [8.190299, 1.014514, 16.007784], [1.178911, 5.000261, 15.27913], [8.190299, 3.5148, 14.588013], [1.178911, 2.012556, 13.86986], [8.190299, 0.527095, 13.178743], [1.178911, 4.512842, 12.450089], [8.190299, 3.012612, 11.786898], [1.178911, 1.541938, 11.000888], [8.190299, 5.495017, 10.426098], [1.178911, 4.062898, 9.539785], [8.190299, 2.483068, 9.09014], [1.178911, 1.088984, 7.937812], [8.190299, 4.979866, 7.778803]]}, "relaxed_by_dft_angstrom": {"symbols": ["Ta", "Ta", "Ta", "Ta", "Ta", "Ta", "Ta", "Ta", "Ta", "Ta", "Ta", "Ta", "Ta", "Ta", "Ta", "Ta", "Ta", "Ta", "Ta", "Ta", "Ta", "Ta", "Ta", "Ta", "Ta", "Ta", "Ta", "Ta", "Ta", "Ta", "Ta", "Ta", "Ta", "Ta", "Ta", "Ta", "Ta", "Ta", "Ta", "Ta", "Ta", "Ta", "Ta", "Ta", "Ta", "Ta", "Ta", "Ta", "Ta", "Ta", "Ta", "Ta", "Ta", "Ta", "Ta", "Ta", "Ta", "Ta", "Ta", "Ta", "Ta", "Ta", "Ta", "Ta", "Ta", "Ta", "Ta", "Ta", "Ta", "Ta", "Ta", "Ta", "Ta", "Ta", "Ta", "Ta", "Ta", "Ta", "Ta", "Ta"], "cell": [[9.348517, 0.0, 0.0], [0.0, 5.481054, 0.0], [0.0, 0.0, 28.438871]], "positions": [[5.85317, 3.276907, 22.007312], [8.190299, 1.690925, 22.125969], [5.85317, 0.286751, 23.280063], [8.190299, 4.209502, 23.778379], [5.85317, 2.76092, 24.634595], [8.190299, 1.24872, 25.24678], [5.85317, 5.25203, 25.992654], [8.190299, 3.761861, 26.69059], [5.85317, 2.259478, 27.392755], [8.190299, 0.776285, 28.102519], [1.178911, 4.751072, 0.355355], [3.51604, 3.267878, 1.065118], [1.178911, 1.765496, 1.767283], [3.51604, 0.275326, 2.46522], [1.178911, 4.278636, 3.211094], [3.51604, 2.766436, 3.823278], [1.178911, 1.317854, 4.679494], [3.51604, 5.240605, 5.17781], [1.178911, 3.836431, 6.331905], [3.51604, 2.250449, 6.450561], [5.85317, 0.53638, 20.669997], [3.51604, 4.431452, 20.55134], [5.85317, 3.027278, 19.397246], [3.51604, 1.468975, 18.89893], [5.85317, 0.020393, 18.042714], [3.51604, 3.989247, 17.430529], [5.85317, 2.511503, 16.684655], [3.51604, 1.021334, 15.986719], [5.85317, 5.000005, 15.284554], [3.51604, 3.516812, 14.57479], [5.85317, 2.010545, 13.883083], [3.51604, 0.527351, 13.17332], [5.85317, 4.506023, 12.471155], [3.51604, 3.015853, 11.773218], [5.85317, 1.538109, 11.027344], [3.51604, 5.506963, 10.41516], [5.85317, 4.058381, 9.558944], [3.51604, 2.500078, 9.060628], [5.85317, 1.095904, 7.906533], [3.51604, 4.990976, 7.787877], [1.178911, 3.276907, 22.007312], [3.51604, 1.690925, 22.125969], [1.178911, 0.286751, 23.280063], [3.51604, 4.209502, 23.778379], [1.178911, 2.76092, 24.634595], [3.51604, 1.24872, 25.24678], [1.178911, 5.25203, 25.992654], [3.51604, 3.761861, 26.69059], [1.178911, 2.259478, 27.392755], [3.51604, 0.776285, 28.102519], [5.85317, 4.751072, 0.355355], [8.190299, 3.267878, 1.065118], [5.85317, 1.765496, 1.767283], [8.190299, 0.275326, 2.46522], [5.85317, 4.278636, 3.211094], [8.190299, 2.766436, 3.823278], [5.85317, 1.317854, 4.679494], [8.190299, 5.240605, 5.17781], [5.85317, 3.836431, 6.331905], [8.190299, 2.250449, 6.450561], [1.178911, 0.53638, 20.669997], [8.190299, 4.431452, 20.55134], [1.178911, 3.027278, 19.397246], [8.190299, 1.468975, 18.89893], [1.178911, 0.020393, 18.042714], [8.190299, 3.989247, 17.430529], [1.178911, 2.511503, 16.684655], [8.190299, 1.021334, 15.986719], [1.178911, 5.000005, 15.284554], [8.190299, 3.516812, 14.57479], [1.178911, 2.010545, 13.883083], [8.190299, 0.527351, 13.17332], [1.178911, 4.506023, 12.471155], [8.190299, 3.015853, 11.773218], [1.178911, 1.538109, 11.027344], [8.190299, 5.506963, 10.41516], [1.178911, 4.058381, 9.558944], [8.190299, 2.500078, 9.060628], [1.178911, 1.095904, 7.906533], [8.190299, 4.990976, 7.787877]]}}, {"cell": "Σ11(332) tilt boundary with one Nb", "site": "in place of one Ta, 0.0 Å from site 5, 14 neighbours at 2.65–3.58 Å and the next at 4.53", "energy_from_the_grain_eV": -0.077, "k_mesh": [4, 6, 1], "energy_eV": -790156.7723672291, "stress_GPa": [[-1.1553, -0.0, -0.0], [-0.0, -0.2268, 0.0098], [-0.0, 0.0098, 0.6432]], "total_site_moment_bohr_magnetons": 0.0, "start_made_by": "relaxation in the learned potential PET-OMat", "start_angstrom": {"symbols": ["Ta", "Ta", "Ta", "Ta", "Ta", "Ta", "Ta", "Ta", "Ta", "Ta", "Ta", "Ta", "Ta", "Ta", "Ta", "Ta", "Ta", "Ta", "Ta", "Ta", "Ta", "Ta", "Ta", "Ta", "Ta", "Ta", "Ta", "Ta", "Ta", "Ta", "Ta", "Ta", "Ta", "Ta", "Ta", "Ta", "Ta", "Ta", "Ta", "Ta", "Ta", "Ta", "Ta", "Ta", "Nb", "Ta", "Ta", "Ta", "Ta", "Ta", "Ta", "Ta", "Ta", "Ta", "Ta", "Ta", "Ta", "Ta", "Ta", "Ta", "Ta", "Ta", "Ta", "Ta", "Ta", "Ta", "Ta", "Ta", "Ta", "Ta", "Ta", "Ta", "Ta", "Ta", "Ta", "Ta", "Ta", "Ta", "Ta", "Ta"], "cell": [[9.348517, 0.0, 0.0], [0.0, 5.481054, 0.0], [0.0, 0.0, 28.438871]], "positions": [[5.856869, 3.298749, 22.024522], [8.189301, 1.709357, 22.093566], [5.856869, 0.310594, 23.289036], [8.195297, 4.230183, 23.77941], [5.856869, 2.784522, 24.646648], [8.199332, 1.26815, 25.24717], [5.856869, 5.279906, 25.996224], [8.179121, 3.786896, 26.70626], [5.856869, 2.279547, 27.400855], [8.196798, 0.799779, 28.105439], [1.182611, 4.770446, 0.358715], [3.518117, 3.286487, 1.071884], [1.182611, 1.783806, 1.76992], [3.520421, 0.292967, 2.47083], [1.182611, 4.296058, 3.21435], [3.518762, 2.7833, 3.830717], [1.182611, 1.334314, 4.681779], [3.519338, 5.257321, 5.186837], [1.182611, 3.848398, 6.326413], [3.519302, 2.262464, 6.461695], [5.856869, 0.524162, 20.681355], [3.520088, 4.417079, 20.528592], [5.856869, 3.005859, 19.410681], [3.518719, 1.451234, 18.893452], [5.856869, -0.001791, 18.050148], [3.518645, 3.970733, 17.431163], [5.856869, 2.491246, 16.691983], [3.5188, 1.002425, 15.990329], [5.856869, 4.980444, 15.289851], [3.519068, 3.498578, 14.57956], [5.856869, 1.992712, 13.888941], [3.519323, 0.510767, 13.178606], [5.856869, 4.489889, 12.476684], [3.519462, 3.001233, 11.779609], [5.856869, 1.524229, 11.032322], [3.519478, 5.493646, 10.422704], [5.856869, 4.046621, 9.561548], [3.519949, 2.488192, 9.070293], [5.856869, 1.090095, 7.901022], [3.51939, 4.985902, 7.798664], [1.182611, 3.301869, 22.042257], [3.524437, 1.709357, 22.093566], [1.182611, 0.333374, 23.299073], [3.518441, 4.230183, 23.77941], [1.182611, 2.777547, 24.635667], [3.514406, 1.26815, 25.24717], [1.182611, 5.254196, 26.005538], [3.534617, 3.786896, 26.70626], [1.182611, 2.281075, 27.38544], [3.51694, 0.799779, 28.105439], [5.856869, 4.771005, 0.362228], [8.195621, 3.286487, 1.071884], [5.856869, 1.78521, 1.774491], [8.193317, 0.292967, 2.47083], [5.856869, 4.29568, 3.218198], [8.194976, 2.7833, 3.830717], [5.856869, 1.334406, 4.682688], [8.1944, 5.257321, 5.186837], [5.856869, 3.847949, 6.329178], [8.194436, 2.262464, 6.461695], [1.182611, 0.520628, 20.691027], [8.19365, 4.417079, 20.528592], [1.182611, 3.003625, 19.422965], [8.195019, 1.451234, 18.893452], [1.182611, -0.003657, 18.057918], [8.195093, 3.970733, 17.431163], [1.182611, 2.490353, 16.697068], [8.194938, 1.002425, 15.990329], [1.182611, 4.979561, 15.29269], [8.194671, 3.498578, 14.57956], [1.182611, 1.992301, 13.890728], [8.194415, 0.510767, 13.178606], [1.182611, 4.489492, 12.477281], [8.194276, 3.001233, 11.779609], [1.182611, 1.524085, 11.032803], [8.19426, 5.493646, 10.422704], [1.182611, 4.045954, 9.561209], [8.193789, 2.488192, 9.070293], [1.182611, 1.090496, 7.901688], [8.194348, 4.985902, 7.798664]]}, "relaxed_by_dft_angstrom": {"symbols": ["Ta", "Ta", "Ta", "Ta", "Ta", "Ta", "Ta", "Ta", "Ta", "Ta", "Ta", "Ta", "Ta", "Ta", "Ta", "Ta", "Ta", "Ta", "Ta", "Ta", "Ta", "Ta", "Ta", "Ta", "Ta", "Ta", "Ta", "Ta", "Ta", "Ta", "Ta", "Ta", "Ta", "Ta", "Ta", "Ta", "Ta", "Ta", "Ta", "Ta", "Ta", "Ta", "Ta", "Ta", "Nb", "Ta", "Ta", "Ta", "Ta", "Ta", "Ta", "Ta", "Ta", "Ta", "Ta", "Ta", "Ta", "Ta", "Ta", "Ta", "Ta", "Ta", "Ta", "Ta", "Ta", "Ta", "Ta", "Ta", "Ta", "Ta", "Ta", "Ta", "Ta", "Ta", "Ta", "Ta", "Ta", "Ta", "Ta", "Ta"], "cell": [[9.348517, 0.0, 0.0], [0.0, 5.481054, 0.0], [0.0, 0.0, 28.438871]], "positions": [[5.856869, 3.279569, 22.005267], [8.187874, 1.693839, 22.132492], [5.856869, 0.28785, 23.28494], [8.195449, 4.217945, 23.783247], [5.856869, 2.771801, 24.635809], [8.200828, 1.264441, 25.247791], [5.856869, 5.272328, 25.993851], [8.180477, 3.783678, 26.704648], [5.856869, 2.275367, 27.398166], [8.195984, 0.799251, 28.104701], [1.182611, 4.770196, 0.357179], [3.518649, 3.286845, 1.071976], [1.182611, 1.783598, 1.765932], [3.520229, 0.293217, 2.468526], [1.182611, 4.294476, 3.210626], [3.518567, 2.781433, 3.828247], [1.182611, 1.330178, 4.679586], [3.519224, 5.251445, 5.183229], [1.182611, 3.843458, 6.330177], [3.519357, 2.255601, 6.456676], [5.856869, 0.540583, 20.672151], [3.519565, 4.430445, 20.559674], [5.856869, 3.025068, 19.396772], [3.518325, 1.463145, 18.902619], [5.856869, 0.012832, 18.04477], [3.519456, 3.978401, 17.438586], [5.856869, 2.499548, 16.687546], [3.518694, 1.00662, 15.993878], [5.856869, 4.984864, 15.289341], [3.518905, 3.50037, 14.581384], [5.856869, 1.994326, 13.888343], [3.519213, 0.51216, 13.179263], [5.856869, 4.490835, 12.476999], [3.519398, 3.001921, 11.778943], [5.856869, 1.525806, 11.032075], [3.519429, 5.495973, 10.420383], [5.856869, 4.049782, 9.562176], [3.520239, 2.493663, 9.067549], [5.856869, 1.093524, 7.911345], [3.519508, 4.98967, 7.792146], [1.182611, 3.283371, 22.029094], [3.525864, 1.693839, 22.132492], [1.182611, 0.309231, 23.290874], [3.518289, 4.217945, 23.783247], [1.182611, 2.764007, 24.625648], [3.51291, 1.264441, 25.247791], [1.182611, 5.246552, 26.00161], [3.533262, 3.783678, 26.704648], [1.182611, 2.27764, 27.379883], [3.517754, 0.799251, 28.104701], [5.856869, 4.772005, 0.359425], [8.195089, 3.286845, 1.071976], [5.856869, 1.785429, 1.771757], [8.19351, 0.293217, 2.468526], [5.856869, 4.294713, 3.216647], [8.195171, 2.781433, 3.828247], [5.856869, 1.329599, 4.681498], [8.194514, 5.251445, 5.183229], [5.856869, 3.842651, 6.332346], [8.194381, 2.255601, 6.456676], [1.182611, 0.537158, 20.679313], [8.194173, 4.430445, 20.559674], [1.182611, 3.023747, 19.413336], [8.195413, 1.463145, 18.902619], [1.182611, 0.009221, 18.051644], [8.194282, 3.978401, 17.438586], [1.182611, 2.49873, 16.694242], [8.195044, 1.00662, 15.993878], [1.182611, 4.984391, 15.292896], [8.194833, 3.50037, 14.581384], [1.182611, 1.993504, 13.890082], [8.194525, 0.51216, 13.179263], [1.182611, 4.490891, 12.477094], [8.194341, 3.001921, 11.778943], [1.182611, 1.525863, 11.031857], [8.194309, 5.495973, 10.420383], [1.182611, 4.049604, 9.561499], [8.193499, 2.493663, 9.067549], [1.182611, 1.093925, 7.910977], [8.194231, 4.98967, 7.792146]]}}, {"cell": "Σ11(332) tilt boundary with one Nb", "site": "in place of one Ta, 0.3 Å from site 1, with like sites only 3.05 Å apart, 12 neighbours at 2.60–3.31 Å and the next at 3.79", "energy_from_the_grain_eV": -0.06, "k_mesh": [4, 6, 1], "energy_eV": -790156.7555057096, "stress_GPa": [[-1.1871, -0.0, -0.0], [-0.0, -0.2225, 0.0389], [-0.0, 0.0389, 0.6501]], "total_site_moment_bohr_magnetons": 0.0, "start_made_by": "relaxation in the learned potential PET-OMat", "start_angstrom": {"symbols": ["Ta", "Ta", "Ta", "Ta", "Ta", "Ta", "Ta", "Ta", "Ta", "Ta", "Ta", "Ta", "Ta", "Ta", "Ta", "Ta", "Ta", "Ta", "Ta", "Ta", "Ta", "Ta", "Ta", "Ta", "Ta", "Ta", "Ta", "Ta", "Ta", "Ta", "Ta", "Ta", "Ta", "Ta", "Ta", "Ta", "Ta", "Ta", "Ta", "Ta", "Ta", "Ta", "Ta", "Ta", "Ta", "Ta", "Ta", "Ta", "Ta", "Ta", "Ta", "Ta", "Ta", "Ta", "Ta", "Ta", "Ta", "Ta", "Ta", "Nb", "Ta", "Ta", "Ta", "Ta", "Ta", "Ta", "Ta", "Ta", "Ta", "Ta", "Ta", "Ta", "Ta", "Ta", "Ta", "Ta", "Ta", "Ta", "Ta", "Ta"], "cell": [[9.348517, 0.0, 0.0], [0.0, 5.481054, 0.0], [0.0, 0.0, 28.438871]], "positions": [[5.856881, 3.265839, 22.124054], [8.193998, 1.678411, 21.897232], [5.857405, 0.54794, 23.406668], [8.193998, 4.459303, 23.587424], [5.857208, 3.059736, 24.732934], [8.193998, 1.494641, 25.207336], [5.85791, 5.540277, 26.065514], [8.193998, 4.0213, 26.667453], [5.858431, 2.548694, 27.432173], [8.193998, 1.050327, 28.111243], [1.182592, 5.036646, 0.375627], [3.51974, 3.551793, 1.080716], [1.179629, 2.047741, 1.773438], [3.51974, 0.573425, 2.499012], [1.177786, 4.549537, 3.187911], [3.51974, 3.074156, 3.891635], [1.196144, 1.577516, 4.623398], [3.51974, 5.56231, 5.28215], [1.176913, 4.118021, 6.136919], [3.51974, 2.550137, 6.583482], [5.856373, 0.270545, 20.794446], [3.51974, 4.175981, 20.370641], [5.857135, 2.729118, 19.494065], [3.51974, 1.223036, 18.863556], [5.856676, -0.268519, 18.113096], [3.51974, 3.726643, 17.408316], [5.856594, 2.220841, 16.72241], [3.51974, 0.744079, 15.995476], [5.856623, 4.71352, 15.303851], [3.51974, 3.227953, 14.595203], [5.856744, 1.728648, 13.889426], [3.51974, 0.227341, 13.216201], [5.856264, 4.233508, 12.442655], [3.51974, 2.706304, 11.852416], [5.856825, 1.272398, 10.974924], [3.51974, 5.179822, 10.526169], [5.857336, 3.792064, 9.325754], [3.51974, 2.223499, 9.198189], [5.857443, 1.140322, 7.632736], [3.51974, 5.033843, 7.919213], [1.182598, 3.265839, 22.124054], [3.51974, 1.678396, 21.89855], [1.182074, 0.54794, 23.406668], [3.51974, 4.459517, 23.584829], [1.182271, 3.059736, 24.732934], [3.51974, 1.494355, 25.205746], [1.181569, 5.540277, 26.065514], [3.51974, 4.020869, 26.665951], [1.181048, 2.548694, 27.432173], [3.51974, 1.050126, 28.106144], [5.856887, 5.036646, 0.375627], [8.193998, 3.554962, 1.088086], [5.85985, 2.047741, 1.773438], [8.193998, 0.576342, 2.508513], [5.861693, 4.549537, 3.187911], [8.193998, 3.075317, 3.918963], [5.843335, 1.577516, 4.623398], [8.193998, 5.593733, 5.286526], [5.862567, 4.118021, 6.136919], [8.193998, 2.567902, 6.617706], [1.183106, 0.270545, 20.794446], [8.193998, 4.176493, 20.371456], [1.182345, 2.729118, 19.494065], [8.193998, 1.222561, 18.863625], [1.182804, -0.268519, 18.113096], [8.193998, 3.726379, 17.409028], [1.182885, 2.220841, 16.72241], [8.193998, 0.743803, 15.996269], [1.182856, 4.71352, 15.303851], [8.193998, 3.227617, 14.597317], [1.182735, 1.728648, 13.889426], [8.193998, 0.226293, 13.218075], [1.183215, 4.233508, 12.442655], [8.193998, 2.705768, 11.856793], [1.182654, 1.272398, 10.974924], [8.193998, 5.175726, 10.53008], [1.182143, 3.792064, 9.325754], [8.193998, 2.211189, 9.202625], [1.182036, 1.140322, 7.632736], [8.193998, 5.017954, 7.923088]]}, "relaxed_by_dft_angstrom": {"symbols": ["Ta", "Ta", "Ta", "Ta", "Ta", "Ta", "Ta", "Ta", "Ta", "Ta", "Ta", "Ta", "Ta", "Ta", "Ta", "Ta", "Ta", "Ta", "Ta", "Ta", "Ta", "Ta", "Ta", "Ta", "Ta", "Ta", "Ta", "Ta", "Ta", "Ta", "Ta", "Ta", "Ta", "Ta", "Ta", "Ta", "Ta", "Ta", "Ta", "Ta", "Ta", "Ta", "Ta", "Ta", "Ta", "Ta", "Ta", "Ta", "Ta", "Ta", "Ta", "Ta", "Ta", "Ta", "Ta", "Ta", "Ta", "Ta", "Ta", "Nb", "Ta", "Ta", "Ta", "Ta", "Ta", "Ta", "Ta", "Ta", "Ta", "Ta", "Ta", "Ta", "Ta", "Ta", "Ta", "Ta", "Ta", "Ta", "Ta", "Ta"], "cell": [[9.348517, 0.0, 0.0], [0.0, 5.481054, 0.0], [0.0, 0.0, 28.438871]], "positions": [[5.857014, 3.266781, 22.101889], [8.193998, 1.680107, 21.966435], [5.857574, 0.546351, 23.441091], [8.193998, 4.440108, 23.545378], [5.857267, 3.047391, 24.712944], [8.193998, 1.489619, 25.201955], [5.857639, 5.526049, 26.065542], [8.193998, 4.015194, 26.675284], [5.85802, 2.540581, 27.422758], [8.193998, 1.053178, 28.122481], [1.182208, 5.032686, 0.385088], [3.51974, 3.550499, 1.089747], [1.181421, 2.046285, 1.783864], [3.51974, 0.558759, 2.492201], [1.179053, 4.53774, 3.199503], [3.51974, 3.047363, 3.887664], [1.194054, 1.561683, 4.630593], [3.51974, 5.528489, 5.251375], [1.179069, 4.081817, 6.099037], [3.51974, 2.52117, 6.602936], [5.856589, 0.268242, 20.831108], [3.51974, 4.190861, 20.317475], [5.856849, 2.737338, 19.471342], [3.51974, 1.224646, 18.852589], [5.856575, -0.256712, 18.11313], [3.51974, 3.732839, 17.411621], [5.856595, 2.229373, 16.711714], [3.51974, 0.745608, 16.002131], [5.856894, 4.719206, 15.310691], [3.51974, 3.238657, 14.598185], [5.855934, 1.736861, 13.897089], [3.51974, 0.248977, 13.199982], [5.857832, 4.255406, 12.452113], [3.51974, 2.742652, 11.838826], [5.858636, 1.301174, 10.974574], [3.51974, 5.222956, 10.495484], [5.857533, 3.827043, 9.32582], [3.51974, 2.247885, 9.209975], [5.856203, 1.111736, 7.733355], [3.51974, 5.007439, 7.885182], [1.182466, 3.266781, 22.101889], [3.51974, 1.680939, 21.966984], [1.181905, 0.546351, 23.441091], [3.51974, 4.441028, 23.543108], [1.182212, 3.047391, 24.712944], [3.51974, 1.490067, 25.199864], [1.181841, 5.526049, 26.065542], [3.51974, 4.015536, 26.672498], [1.18146, 2.540581, 27.422758], [3.51974, 1.053026, 28.11643], [5.857271, 5.032686, 0.385088], [8.193998, 3.552193, 1.099109], [5.858058, 2.046285, 1.783864], [8.193998, 0.562529, 2.499036], [5.860426, 4.53774, 3.199503], [8.193998, 3.049047, 3.914988], [5.845426, 1.561683, 4.630593], [8.193998, 5.556251, 5.256753], [5.86041, 4.081817, 6.099037], [8.193998, 2.545563, 6.629979], [1.18289, 0.268242, 20.831108], [8.193998, 4.190818, 20.318026], [1.18263, 2.737338, 19.471342], [8.193998, 1.223771, 18.852332], [1.182904, -0.256712, 18.11313], [8.193998, 3.732659, 17.412125], [1.182884, 2.229373, 16.711714], [8.193998, 0.745357, 16.003554], [1.182586, 4.719206, 15.310691], [8.193998, 3.237647, 14.5994], [1.183546, 1.736861, 13.897089], [8.193998, 0.250156, 13.204412], [1.181647, 4.255406, 12.452113], [8.193998, 2.741483, 11.841202], [1.180844, 1.301174, 10.974574], [8.193998, 5.217123, 10.502034], [1.181946, 3.827043, 9.32582], [8.193998, 2.233104, 9.2108], [1.183276, 1.111736, 7.733355], [8.193998, 4.999026, 7.890398]]}}, {"cell": "Σ11(332) tilt boundary with one Nb", "site": "in place of one Ta, 0.4 Å from site 4, 16 neighbours at 2.81–3.79 Å and the next at 4.54", "energy_from_the_grain_eV": -0.013, "k_mesh": [4, 6, 1], "energy_eV": -790156.7078555295, "stress_GPa": [[-1.1714, -0.0, -0.0], [-0.0, -0.2723, -0.0966], [-0.0, -0.0966, 0.5278]], "total_site_moment_bohr_magnetons": 0.0, "start_made_by": "relaxation in the learned potential PET-OMat", "start_angstrom": {"symbols": ["Ta", "Ta", "Ta", "Nb", "Ta", "Ta", "Ta", "Ta", "Ta", "Ta", "Ta", "Ta", "Ta", "Ta", "Ta", "Ta", "Ta", "Ta", "Ta", "Ta", "Ta", "Ta", "Ta", "Ta", "Ta", "Ta", "Ta", "Ta", "Ta", "Ta", "Ta", "Ta", "Ta", "Ta", "Ta", "Ta", "Ta", "Ta", "Ta", "Ta", "Ta", "Ta", "Ta", "Ta", "Ta", "Ta", "Ta", "Ta", "Ta", "Ta", "Ta", "Ta", "Ta", "Ta", "Ta", "Ta", "Ta", "Ta", "Ta", "Ta", "Ta", "Ta", "Ta", "Ta", "Ta", "Ta", "Ta", "Ta", "Ta", "Ta", "Ta", "Ta", "Ta", "Ta", "Ta", "Ta", "Ta", "Ta", "Ta", "Ta"], "cell": [[9.348517, 0.0, 0.0], [0.0, 5.481054, 0.0], [0.0, 0.0, 28.438871]], "positions": [[5.855375, 3.22777, 22.139067], [8.193998, 1.641059, 21.814399], [5.870528, 0.57458, 23.42611], [8.193998, 4.494066, 23.539578], [5.852707, 3.099992, 24.754161], [8.193998, 1.530154, 25.207999], [5.85478, 5.576781, 26.079069], [8.193998, 4.047057, 26.671084], [5.857293, 2.575432, 27.441178], [8.193998, 1.071144, 28.112988], [1.183794, 5.055793, 0.380436], [3.51974, 3.568692, 1.084063], [1.183883, 2.059236, 1.77906], [3.51974, 0.582222, 2.503628], [1.1829, 4.558612, 3.190693], [3.51974, 3.074612, 3.897008], [1.182808, 1.582626, 4.642365], [3.51974, 5.561586, 5.280333], [1.182746, 4.113595, 6.147838], [3.51974, 2.54244, 6.58421], [5.855247, 0.229882, 20.812128], [3.51974, 4.148623, 20.363116], [5.857865, 2.693785, 19.502998], [3.51974, 1.198573, 18.855581], [5.855071, -0.29583, 18.116739], [3.51974, 3.706149, 17.407045], [5.855192, 2.201708, 16.721838], [3.51974, 0.728678, 15.994213], [5.856252, 4.70188, 15.303385], [3.51974, 3.219366, 14.594915], [5.856316, 1.722931, 13.888513], [3.51974, 0.224975, 13.214645], [5.856559, 4.233378, 12.444547], [3.51974, 2.711317, 11.850952], [5.856788, 1.277835, 10.979576], [3.51974, 5.190053, 10.522335], [5.856874, 3.802535, 9.346554], [3.51974, 2.233122, 9.197288], [5.856839, 1.132389, 7.65844], [3.51974, 5.025797, 7.914499], [1.184105, 3.22777, 22.139067], [3.51974, 1.644764, 21.862811], [1.168952, 0.57458, 23.42611], [3.51974, 4.483109, 23.541169], [1.186772, 3.099992, 24.754161], [3.51974, 1.525509, 25.184798], [1.1847, 5.576781, 26.079069], [3.51974, 4.045435, 26.658912], [1.182186, 2.575432, 27.441178], [3.51974, 1.071237, 28.107775], [5.855686, 5.055793, 0.380436], [8.193998, 3.569407, 1.087533], [5.855596, 2.059236, 1.77906], [8.193998, 0.583089, 2.505221], [5.85658, 4.558612, 3.190693], [8.193998, 3.07491, 3.89783], [5.856672, 1.582626, 4.642365], [8.193998, 5.561788, 5.280665], [5.856733, 4.113595, 6.147838], [8.193998, 2.542759, 6.584402], [1.184233, 0.229882, 20.812128], [8.193998, 4.147571, 20.34644], [1.181615, 2.693785, 19.502998], [8.193998, 1.197064, 18.84437], [1.184408, -0.29583, 18.116739], [8.193998, 3.706661, 17.401026], [1.184288, 2.201708, 16.721838], [8.193998, 0.729504, 15.991174], [1.183228, 4.70188, 15.303385], [8.193998, 3.219632, 14.593421], [1.183163, 1.722931, 13.888513], [8.193998, 0.225339, 13.214296], [1.182921, 4.233378, 12.444547], [8.193998, 2.711662, 11.850848], [1.182692, 1.277835, 10.979576], [8.193998, 5.190219, 10.522442], [1.182606, 3.802535, 9.346554], [8.193998, 2.233123, 9.197304], [1.18264, 1.132389, 7.65844], [8.193998, 5.026033, 7.914644]]}, "relaxed_by_dft_angstrom": {"symbols": ["Ta", "Ta", "Ta", "Nb", "Ta", "Ta", "Ta", "Ta", "Ta", "Ta", "Ta", "Ta", "Ta", "Ta", "Ta", "Ta", "Ta", "Ta", "Ta", "Ta", "Ta", "Ta", "Ta", "Ta", "Ta", "Ta", "Ta", "Ta", "Ta", "Ta", "Ta", "Ta", "Ta", "Ta", "Ta", "Ta", "Ta", "Ta", "Ta", "Ta", "Ta", "Ta", "Ta", "Ta", "Ta", "Ta", "Ta", "Ta", "Ta", "Ta", "Ta", "Ta", "Ta", "Ta", "Ta", "Ta", "Ta", "Ta", "Ta", "Ta", "Ta", "Ta", "Ta", "Ta", "Ta", "Ta", "Ta", "Ta", "Ta", "Ta", "Ta", "Ta", "Ta", "Ta", "Ta", "Ta", "Ta", "Ta", "Ta", "Ta"], "cell": [[9.348517, 0.0, 0.0], [0.0, 5.481054, 0.0], [0.0, 0.0, 28.438871]], "positions": [[5.855269, 3.246297, 22.114308], [8.193998, 1.656495, 21.895486], [5.872486, 0.555694, 23.445596], [8.193998, 4.458787, 23.528891], [5.849711, 3.064947, 24.731125], [8.193998, 1.498887, 25.201481], [5.854435, 5.542793, 26.071897], [8.193998, 4.021515, 26.673786], [5.857015, 2.551817, 27.428347], [8.193998, 1.059245, 28.120059], [1.183448, 5.039675, 0.385855], [3.51974, 3.557096, 1.093148], [1.183154, 2.050237, 1.787189], [3.51974, 0.566618, 2.496024], [1.182945, 4.544327, 3.195118], [3.51974, 3.051867, 3.895506], [1.182797, 1.56943, 4.636373], [3.51974, 5.537111, 5.254925], [1.182742, 4.082675, 6.104959], [3.51974, 2.525271, 6.610245], [5.851342, 0.250175, 20.834435], [3.51974, 4.177012, 20.315555], [5.858946, 2.724556, 19.47774], [3.51974, 1.216422, 18.853006], [5.854435, -0.267458, 18.112479], [3.51974, 3.723209, 17.412934], [5.856144, 2.221239, 16.712673], [3.51974, 0.738171, 16.003181], [5.856776, 4.713808, 15.310344], [3.51974, 3.232931, 14.601265], [5.856698, 1.732799, 13.897393], [3.51974, 0.244632, 13.202435], [5.856697, 4.252887, 12.451396], [3.51974, 2.742359, 11.844918], [5.856846, 1.298698, 10.980164], [3.51974, 5.224826, 10.494992], [5.856675, 3.831577, 9.328315], [3.51974, 2.247089, 9.218714], [5.856771, 1.112879, 7.743161], [3.51974, 5.007847, 7.884878], [1.184211, 3.246297, 22.114308], [3.51974, 1.670313, 21.947682], [1.166994, 0.555694, 23.445596], [3.51974, 4.457325, 23.518852], [1.189769, 3.064947, 24.731125], [3.51974, 1.500707, 25.188772], [1.185044, 5.542793, 26.071897], [3.51974, 4.023415, 26.666971], [1.182465, 2.551817, 27.428347], [3.51974, 1.060061, 28.119055], [5.856032, 5.039675, 0.385855], [8.193998, 3.557735, 1.093958], [5.856326, 2.050237, 1.787189], [8.193998, 0.566303, 2.496438], [5.856535, 4.544327, 3.195118], [8.193998, 3.051979, 3.895689], [5.856682, 1.56943, 4.636373], [8.193998, 5.537077, 5.255044], [5.856737, 4.082675, 6.104959], [8.193998, 2.525356, 6.610501], [1.188137, 0.250175, 20.834435], [8.193998, 4.182372, 20.311277], [1.180534, 2.724556, 19.47774], [8.193998, 1.214962, 18.84658], [1.185044, -0.267458, 18.112479], [8.193998, 3.725137, 17.410211], [1.183336, 2.221239, 16.712673], [8.193998, 0.738355, 16.000508], [1.182703, 4.713808, 15.310344], [8.193998, 3.233062, 14.600315], [1.182781, 1.732799, 13.897393], [8.193998, 0.244832, 13.20189], [1.182782, 4.252887, 12.451396], [8.193998, 2.74278, 11.844809], [1.182634, 1.298698, 10.980164], [8.193998, 5.224924, 10.494707], [1.182805, 3.831577, 9.328315], [8.193998, 2.248349, 9.218925], [1.182708, 1.112879, 7.743161], [8.193998, 5.007782, 7.885004]]}}, {"cell": "clean Σ5(310) tilt boundary", "k_mesh": [3, 3, 2], "energy_eV": -1073966.1591123475, "stress_GPa": [[4.445, -0.6152, -0.0], [-0.6152, 2.4712, -0.0], [-0.0, -0.0, -0.3537]], "total_site_moment_bohr_magnetons": 0.0, "start_made_by": "relaxation in the learned potential PET-OMat", "start_angstrom": {"symbols": ["Ta", "Ta", "Ta", "Ta", "Ta", "Ta", "Ta", "Ta", "Ta", "Ta", "Ta", "Ta", "Ta", "Ta", "Ta", "Ta", "Ta", "Ta", "Ta", "Ta", "Ta", "Ta", "Ta", "Ta", "Ta", "Ta", "Ta", "Ta", "Ta", "Ta", "Ta", "Ta", "Ta", "Ta", "Ta", "Ta", "Ta", "Ta", "Ta", "Ta", "Ta", "Ta", "Ta", "Ta", "Ta", "Ta", "Ta", "Ta", "Ta", "Ta", "Ta", "Ta", "Ta", "Ta", "Ta", "Ta", "Ta", "Ta", "Ta", "Ta", "Ta", "Ta", "Ta", "Ta", "Ta", "Ta", "Ta", "Ta", "Ta", "Ta", "Ta", "Ta", "Ta", "Ta", "Ta", "Ta", "Ta", "Ta", "Ta", "Ta", "Ta", "Ta", "Ta", "Ta", "Ta", "Ta", "Ta", "Ta", "Ta", "Ta", "Ta", "Ta", "Ta", "Ta", "Ta", "Ta", "Ta", "Ta", "Ta", "Ta", "Ta", "Ta", "Ta", "Ta", "Ta", "Ta", "Ta", "Ta"], "cell": [[9.9156, 0.0, 0.0], [0.0, 10.45196, 0.0], [0.0, 0.0, 19.384134]], "positions": [[1.905677, 3.169323, 15.113275], [3.270764, 1.072866, 16.340495], [3.306898, 4.195458, 17.277204], [1.675744, 2.128927, 18.342843], [9.922451, 0.007897, 19.390489], [3.295758, 3.112848, 1.054], [1.664604, 1.046316, 2.11964], [1.700738, 4.168909, 3.056348], [3.065825, 2.072451, 4.283569], [1.079377, 0.556333, 13.975636], [4.097064, 3.685856, 12.748415], [2.480598, 1.582468, 11.811707], [2.502044, 4.741917, 10.746067], [0.833151, 2.620887, 9.698422], [2.469458, 0.499858, 8.650776], [2.490904, 3.659306, 7.585136], [0.874438, 1.555919, 6.648428], [3.892125, 4.685441, 5.421208], [3.558277, 8.395303, 15.113275], [4.923364, 6.298846, 16.340495], [4.959498, 9.421438, 17.277204], [3.328344, 7.354907, 18.342843], [1.659451, 5.233877, 19.390489], [4.948358, 8.338828, 1.054], [3.317204, 6.272296, 2.11964], [3.353338, 9.394889, 3.056348], [4.718425, 7.298431, 4.283569], [2.731977, 5.782313, 13.975636], [5.749664, 8.911836, 12.748415], [4.133198, 6.808448, 11.811707], [4.154644, 9.967897, 10.746067], [2.485751, 7.846867, 9.698422], [4.122058, 5.725838, 8.650776], [4.143504, 8.885286, 7.585136], [2.527038, 6.781899, 6.648428], [5.544725, 9.911421, 5.421208], [5.210877, 3.169323, 15.113275], [6.575964, 1.072866, 16.340495], [6.612098, 4.195458, 17.277204], [4.980944, 2.128927, 18.342843], [3.312051, 0.007897, 19.390489], [6.600958, 3.112848, 1.054], [4.969804, 1.046316, 2.11964], [5.005938, 4.168909, 3.056348], [6.371025, 2.072451, 4.283569], [4.384577, 0.556333, 13.975636], [7.402264, 3.685856, 12.748415], [5.785798, 1.582468, 11.811707], [5.807244, 4.741917, 10.746067], [4.138351, 2.620887, 9.698422], [5.774658, 0.499858, 8.650776], [5.796104, 3.659306, 7.585136], [4.179638, 1.555919, 6.648428], [7.197325, 4.685441, 5.421208], [6.863477, 8.395303, 15.113275], [8.228564, 6.298846, 16.340495], [8.264698, 9.421438, 17.277204], [6.633544, 7.354907, 18.342843], [4.964651, 5.233877, 19.390489], [8.253558, 8.338828, 1.054], [6.622404, 6.272296, 2.11964], [6.658538, 9.394889, 3.056348], [8.023625, 7.298431, 4.283569], [6.037177, 5.782313, 13.975636], [9.054864, 8.911836, 12.748415], [7.438398, 6.808448, 11.811707], [7.459844, 9.967897, 10.746067], [5.790951, 7.846867, 9.698422], [7.427258, 5.725838, 8.650776], [7.448704, 8.885286, 7.585136], [5.832238, 6.781899, 6.648428], [8.849925, 9.911421, 5.421208], [8.516077, 3.169323, 15.113275], [9.881164, 1.072866, 16.340495], [9.917298, 4.195458, 17.277204], [8.286144, 2.128927, 18.342843], [6.617251, 0.007897, 19.390489], [9.906158, 3.112848, 1.054], [8.275004, 1.046316, 2.11964], [8.311138, 4.168909, 3.056348], [9.676225, 2.072451, 4.283569], [7.689777, 0.556333, 13.975636], [0.791864, 3.685856, 12.748415], [9.090998, 1.582468, 11.811707], [9.112444, 4.741917, 10.746067], [7.443551, 2.620887, 9.698422], [9.079858, 0.499858, 8.650776], [9.101304, 3.659306, 7.585136], [7.484838, 1.555919, 6.648428], [0.586925, 4.685441, 5.421208], [0.253077, 8.395303, 15.113275], [1.618164, 6.298846, 16.340495], [1.654298, 9.421438, 17.277204], [0.023144, 7.354907, 18.342843], [8.269851, 5.233877, 19.390489], [1.643158, 8.338828, 1.054], [9.927604, 6.272296, 2.11964], [0.048138, 9.394889, 3.056348], [1.413225, 7.298431, 4.283569], [9.342377, 5.782313, 13.975636], [2.444464, 8.911836, 12.748415], [0.827998, 6.808448, 11.811707], [0.849444, 9.967897, 10.746067], [9.096151, 7.846867, 9.698422], [0.816858, 5.725838, 8.650776], [0.838304, 8.885286, 7.585136], [9.137438, 6.781899, 6.648428], [2.239525, 9.911421, 5.421208]]}, "relaxed_by_dft_angstrom": {"symbols": ["Ta", "Ta", "Ta", "Ta", "Ta", "Ta", "Ta", "Ta", "Ta", "Ta", "Ta", "Ta", "Ta", "Ta", "Ta", "Ta", "Ta", "Ta", "Ta", "Ta", "Ta", "Ta", "Ta", "Ta", "Ta", "Ta", "Ta", "Ta", "Ta", "Ta", "Ta", "Ta", "Ta", "Ta", "Ta", "Ta", "Ta", "Ta", "Ta", "Ta", "Ta", "Ta", "Ta", "Ta", "Ta", "Ta", "Ta", "Ta", "Ta", "Ta", "Ta", "Ta", "Ta", "Ta", "Ta", "Ta", "Ta", "Ta", "Ta", "Ta", "Ta", "Ta", "Ta", "Ta", "Ta", "Ta", "Ta", "Ta", "Ta", "Ta", "Ta", "Ta", "Ta", "Ta", "Ta", "Ta", "Ta", "Ta", "Ta", "Ta", "Ta", "Ta", "Ta", "Ta", "Ta", "Ta", "Ta", "Ta", "Ta", "Ta", "Ta", "Ta", "Ta", "Ta", "Ta", "Ta", "Ta", "Ta", "Ta", "Ta", "Ta", "Ta", "Ta", "Ta", "Ta", "Ta", "Ta", "Ta"], "cell": [[9.9156, 0.0, 0.0], [0.0, 10.45196, 0.0], [0.0, 0.0, 19.384134]], "positions": [[1.894236, 3.07881, 15.076923], [3.283706, 1.064273, 16.367725], [3.313852, 4.16955, 17.258926], [1.668382, 2.124021, 18.364263], [9.922451, 0.007897, 19.390489], [3.30312, 3.117753, 1.03258], [1.65765, 1.072225, 2.137918], [1.687796, 4.177501, 3.029118], [3.077266, 2.162964, 4.31992], [1.067936, 0.46582, 14.011987], [4.110006, 3.677263, 12.721185], [2.487552, 1.55656, 11.829985], [2.494682, 4.737011, 10.724647], [0.833151, 2.620887, 9.698422], [2.47682, 0.504763, 8.672196], [2.48395, 3.685215, 7.566859], [0.861496, 1.564511, 6.675658], [3.903566, 4.775954, 5.384856], [3.546836, 8.30479, 15.076923], [4.936306, 6.290253, 16.367725], [4.966452, 9.39553, 17.258926], [3.320982, 7.350001, 18.364263], [1.659451, 5.233877, 19.390489], [4.95572, 8.343733, 1.03258], [3.31025, 6.298205, 2.137918], [3.340396, 9.403481, 3.029118], [4.729866, 7.388944, 4.31992], [2.720536, 5.6918, 14.011987], [5.762606, 8.903243, 12.721185], [4.140152, 6.78254, 11.829985], [4.147282, 9.962991, 10.724647], [2.485751, 7.846867, 9.698422], [4.12942, 5.730743, 8.672196], [4.13655, 8.911195, 7.566859], [2.514096, 6.790491, 6.675658], [5.556166, 10.001934, 5.384856], [5.199436, 3.07881, 15.076923], [6.588906, 1.064273, 16.367725], [6.619052, 4.16955, 17.258926], [4.973582, 2.124021, 18.364263], [3.312051, 0.007897, 19.390489], [6.60832, 3.117753, 1.03258], [4.96285, 1.072225, 2.137918], [4.992996, 4.177501, 3.029118], [6.382466, 2.162964, 4.31992], [4.373136, 0.46582, 14.011987], [7.415206, 3.677263, 12.721185], [5.792752, 1.55656, 11.829985], [5.799882, 4.737011, 10.724647], [4.138351, 2.620887, 9.698422], [5.78202, 0.504763, 8.672196], [5.78915, 3.685215, 7.566859], [4.166696, 1.564511, 6.675658], [7.208766, 4.775954, 5.384856], [6.852036, 8.30479, 15.076923], [8.241506, 6.290253, 16.367725], [8.271652, 9.39553, 17.258926], [6.626182, 7.350001, 18.364263], [4.964651, 5.233877, 19.390489], [8.26092, 8.343733, 1.03258], [6.61545, 6.298205, 2.137918], [6.645596, 9.403481, 3.029118], [8.035066, 7.388944, 4.31992], [6.025736, 5.6918, 14.011987], [9.067806, 8.903243, 12.721185], [7.445352, 6.78254, 11.829985], [7.452482, 9.962991, 10.724647], [5.790951, 7.846867, 9.698422], [7.43462, 5.730743, 8.672196], [7.44175, 8.911195, 7.566859], [5.819296, 6.790491, 6.675658], [8.861366, 10.001934, 5.384856], [8.504636, 3.07881, 15.076923], [9.894106, 1.064273, 16.367725], [9.924252, 4.16955, 17.258926], [8.278782, 2.124021, 18.364263], [6.617251, 0.007897, 19.390489], [9.91352, 3.117753, 1.03258], [8.26805, 1.072225, 2.137918], [8.298196, 4.177501, 3.029118], [9.687666, 2.162964, 4.31992], [7.678336, 0.46582, 14.011987], [0.804806, 3.677263, 12.721185], [9.097952, 1.55656, 11.829985], [9.105082, 4.737011, 10.724647], [7.443551, 2.620887, 9.698422], [9.08722, 0.504763, 8.672196], [9.09435, 3.685215, 7.566859], [7.471896, 1.564511, 6.675658], [0.598366, 4.775954, 5.384856], [0.241636, 8.30479, 15.076923], [1.631106, 6.290253, 16.367725], [1.661252, 9.39553, 17.258926], [0.015782, 7.350001, 18.364263], [8.269851, 5.233877, 19.390489], [1.65052, 8.343733, 1.03258], [9.92065, 6.298205, 2.137918], [0.035196, 9.403481, 3.029118], [1.424666, 7.388944, 4.31992], [9.330936, 5.6918, 14.011987], [2.457406, 8.903243, 12.721185], [0.834952, 6.78254, 11.829985], [0.842082, 9.962991, 10.724647], [9.096151, 7.846867, 9.698422], [0.82422, 5.730743, 8.672196], [0.83135, 8.911195, 7.566859], [9.124496, 6.790491, 6.675658], [2.250966, 10.001934, 5.384856]]}}, {"cell": "Σ5(310) tilt boundary with one Nb", "site": "in place of one Ta, 0.0 Å from site 1, with like sites only 2.94 Å apart, 7 neighbours at 2.64–3.12 Å and the next at 3.27", "energy_from_the_grain_eV": -0.086, "k_mesh": [3, 3, 2], "energy_eV": -1068585.563583161, "stress_GPa": [[4.4116, -0.626, -0.0623], [-0.626, 2.4455, -0.0084], [-0.0623, -0.0084, -0.3353]], "total_site_moment_bohr_magnetons": 0.0, "start_made_by": "relaxation in the learned potential PET-OMat", "start_angstrom": {"symbols": ["Ta", "Ta", "Ta", "Ta", "Ta", "Ta", "Ta", "Ta", "Ta", "Ta", "Ta", "Ta", "Ta", "Ta", "Ta", "Ta", "Ta", "Ta", "Ta", "Ta", "Ta", "Ta", "Ta", "Ta", "Ta", "Ta", "Ta", "Ta", "Ta", "Ta", "Ta", "Ta", "Ta", "Ta", "Ta", "Ta", "Ta", "Ta", "Ta", "Ta", "Ta", "Ta", "Ta", "Ta", "Ta", "Ta", "Ta", "Ta", "Ta", "Ta", "Ta", "Ta", "Ta", "Ta", "Ta", "Ta", "Ta", "Ta", "Ta", "Ta", "Ta", "Ta", "Ta", "Ta", "Ta", "Ta", "Ta", "Ta", "Ta", "Ta", "Ta", "Ta", "Ta", "Ta", "Ta", "Ta", "Ta", "Ta", "Ta", "Ta", "Ta", "Ta", "Ta", "Ta", "Ta", "Ta", "Ta", "Ta", "Ta", "Ta", "Ta", "Ta", "Ta", "Ta", "Ta", "Ta", "Ta", "Ta", "Ta", "Nb", "Ta", "Ta", "Ta", "Ta", "Ta", "Ta", "Ta", "Ta"], "cell": [[9.9156, 0.0, 0.0], [0.0, 10.45196, 0.0], [0.0, 0.0, 19.384134]], "positions": [[1.892565, 3.083501, 15.082886], [3.287921, 1.075259, 16.372013], [3.314639, 4.182016, 17.261258], [1.671276, 2.133532, 18.369948], [9.92241, 0.015616, 19.397586], [3.302906, 3.126125, 1.036252], [1.656268, 1.081397, 2.142903], [1.686476, 4.185637, 3.032106], [3.07312, 2.172631, 4.328661], [1.059777, 0.478201, 14.014029], [4.108562, 3.665669, 12.717701], [2.484965, 1.550166, 11.83288], [2.491621, 4.731782, 10.727933], [0.831238, 2.616528, 9.703929], [2.476469, 0.498921, 8.678817], [2.485499, 3.680831, 7.571031], [0.86327, 1.559837, 6.680265], [3.91474, 4.77237, 5.394938], [3.562416, 8.305577, 15.082173], [4.949557, 6.299193, 16.37998], [4.967325, 9.407627, 17.267165], [3.321153, 7.359021, 18.37107], [1.660385, 5.242171, 19.394673], [4.95573, 8.351724, 1.0385], [3.308167, 6.307992, 2.143412], [3.339326, 9.411689, 3.033778], [4.726336, 7.398222, 4.328206], [2.775072, 5.678167, 14.039222], [5.7627, 8.896371, 12.724008], [4.136172, 6.781838, 11.828794], [4.143579, 9.956853, 10.731577], [2.482999, 7.840408, 9.708601], [4.129182, 5.725719, 8.676487], [4.13842, 8.905742, 7.57223], [2.516686, 6.785371, 6.678627], [5.56183, 10.000916, 5.394214], [5.189275, 3.096592, 15.083155], [6.589445, 1.076763, 16.371076], [6.627414, 4.176712, 17.25972], [4.974777, 2.134081, 18.368754], [3.312199, 0.016226, 19.397282], [6.608846, 3.126316, 1.035205], [4.961862, 1.080508, 2.143215], [4.99188, 4.187585, 3.029975], [6.372193, 2.175807, 4.330053], [4.377646, 0.465939, 14.019425], [7.402747, 3.669588, 12.730887], [5.794486, 1.549311, 11.833133], [5.801669, 4.732341, 10.729968], [4.13702, 2.615221, 9.702744], [5.782424, 0.499298, 8.676679], [5.792644, 3.679167, 7.571248], [4.168538, 1.56024, 6.680254], [7.217107, 4.773888, 5.394413], [6.839541, 8.327147, 15.09054], [8.249426, 6.296829, 16.351375], [8.270753, 9.404398, 17.265547], [6.633789, 7.357379, 18.367097], [4.966572, 5.242108, 19.39563], [8.260588, 8.350493, 1.035775], [6.615492, 6.307057, 2.140564], [6.64476, 9.41089, 3.033586], [8.033898, 7.395541, 4.327028], [6.000446, 5.708811, 14.010568], [9.067136, 8.902796, 12.727266], [7.450084, 6.776348, 11.834128], [7.451756, 9.955334, 10.729399], [5.790833, 7.842667, 9.703063], [7.434553, 5.726044, 8.678977], [7.444076, 8.906845, 7.572149], [5.822117, 6.786792, 6.679777], [8.874638, 9.995691, 5.396364], [8.511769, 3.069768, 15.083095], [9.898655, 1.068751, 16.377181], [9.929325, 4.181, 17.257894], [8.279158, 2.133712, 18.369638], [6.617507, 0.016211, 19.397856], [9.913605, 3.126595, 1.035803], [8.265497, 1.081859, 2.142888], [8.297401, 4.185952, 3.031654], [9.682178, 2.172687, 4.329217], [7.683377, 0.467801, 14.019724], [0.803728, 3.674851, 12.723812], [9.094017, 1.555848, 11.833705], [9.100302, 4.728159, 10.729001], [7.44206, 2.615277, 9.704337], [9.086958, 0.499274, 8.677659], [9.09691, 3.679972, 7.571681], [7.475173, 1.558588, 6.677376], [0.603314, 4.775854, 5.392962], [0.230013, 8.335366, 15.095105], [1.640249, 6.30796, 16.367287], [1.667165, 9.403396, 17.264876], [0.01762, 7.356838, 18.362667], [8.272376, 5.240972, 19.391257], [1.650801, 8.35157, 1.036909], [9.920464, 6.306105, 2.140103], [0.032964, 9.412644, 3.030252], [1.414415, 7.401664, 4.330125], [9.369449, 5.682965, 14.042597], [2.451448, 8.899873, 12.734089], [0.837218, 6.773131, 11.845673], [0.841463, 9.955151, 10.733777], [9.09514, 7.839458, 9.709785], [0.82463, 5.726467, 8.680103], [0.834944, 8.90496, 7.574608], [9.127086, 6.786929, 6.681736], [2.257207, 10.000167, 5.395305]]}, "relaxed_by_dft_angstrom": {"symbols": ["Ta", "Ta", "Ta", "Ta", "Ta", "Ta", "Ta", "Ta", "Ta", "Ta", "Ta", "Ta", "Ta", "Ta", "Ta", "Ta", "Ta", "Ta", "Ta", "Ta", "Ta", "Ta", "Ta", "Ta", "Ta", "Ta", "Ta", "Ta", "Ta", "Ta", "Ta", "Ta", "Ta", "Ta", "Ta", "Ta", "Ta", "Ta", "Ta", "Ta", "Ta", "Ta", "Ta", "Ta", "Ta", "Ta", "Ta", "Ta", "Ta", "Ta", "Ta", "Ta", "Ta", "Ta", "Ta", "Ta", "Ta", "Ta", "Ta", "Ta", "Ta", "Ta", "Ta", "Ta", "Ta", "Ta", "Ta", "Ta", "Ta", "Ta", "Ta", "Ta", "Ta", "Ta", "Ta", "Ta", "Ta", "Ta", "Ta", "Ta", "Ta", "Ta", "Ta", "Ta", "Ta", "Ta", "Ta", "Ta", "Ta", "Ta", "Ta", "Ta", "Ta", "Ta", "Ta", "Ta", "Ta", "Ta", "Ta", "Nb", "Ta", "Ta", "Ta", "Ta", "Ta", "Ta", "Ta", "Ta"], "cell": [[9.9156, 0.0, 0.0], [0.0, 10.45196, 0.0], [0.0, 0.0, 19.384134]], "positions": [[1.899217, 3.083549, 15.08428], [3.286085, 1.070434, 16.374331], [3.3142, 4.176958, 17.268609], [1.675597, 2.12771, 18.37428], [9.926347, 0.011625, 19.396019], [3.307361, 3.121725, 1.039085], [1.662897, 1.074887, 2.142617], [1.693582, 4.178743, 3.039378], [3.089306, 2.157381, 4.321286], [1.040258, 0.485917, 14.010208], [4.109836, 3.672432, 12.715612], [2.480058, 1.557672, 11.835744], [2.486313, 4.739189, 10.729712], [0.828458, 2.622534, 9.701862], [2.473711, 0.50476, 8.680776], [2.479392, 3.688626, 7.570722], [0.860094, 1.565018, 6.685724], [3.912788, 4.772039, 5.391229], [3.580829, 8.293704, 15.074774], [4.950648, 6.291179, 16.387907], [4.971577, 9.405319, 17.268749], [3.324273, 7.35634, 18.37606], [1.663914, 5.23991, 19.397241], [4.960842, 8.347477, 1.039672], [3.31202, 6.302776, 2.144955], [3.344781, 9.405296, 3.038719], [4.737183, 7.386831, 4.324408], [2.771183, 5.687396, 14.033705], [5.760603, 8.900257, 12.724121], [4.127794, 6.791948, 11.824227], [4.140427, 9.963595, 10.731195], [2.478729, 7.846579, 9.705873], [4.124924, 5.730543, 8.676798], [4.132183, 8.911955, 7.571003], [2.514041, 6.788273, 6.679145], [5.548709, 10.008689, 5.385959], [5.16858, 3.097534, 15.08776], [6.58988, 1.077255, 16.365415], [6.639973, 4.169886, 17.251849], [4.980355, 2.131071, 18.366258], [3.317207, 0.011729, 19.395577], [6.614601, 3.122859, 1.036963], [4.968667, 1.073005, 2.141292], [4.996127, 4.183467, 3.031502], [6.376054, 2.167656, 4.326038], [4.379321, 0.465746, 14.020391], [7.393516, 3.678449, 12.740377], [5.79422, 1.553694, 11.834781], [5.80056, 4.737928, 10.731391], [4.134946, 2.620743, 9.703708], [5.780264, 0.503833, 8.676869], [5.790424, 3.684026, 7.573725], [4.163908, 1.566905, 6.68497], [7.203259, 4.779692, 5.388885], [6.831638, 8.3241, 15.091423], [8.255989, 6.299775, 16.35369], [8.27158, 9.400732, 17.264539], [6.638626, 7.354594, 18.366225], [4.97332, 5.238234, 19.394499], [8.264168, 8.346482, 1.036247], [6.622807, 6.299692, 2.139722], [6.650241, 9.403899, 3.037413], [8.045146, 7.384687, 4.321948], [5.969164, 5.723212, 14.001263], [9.065355, 8.908796, 12.722462], [7.441891, 6.779573, 11.836549], [7.448864, 9.961659, 10.727103], [5.787816, 7.848239, 9.699292], [7.431337, 5.730926, 8.67975], [7.439289, 8.913146, 7.571173], [5.817119, 6.791734, 6.683878], [8.869875, 9.99874, 5.389914], [8.542372, 3.052866, 15.072864], [9.903486, 1.062783, 16.385604], [9.932896, 4.175721, 17.265138], [8.281094, 2.12929, 18.37097], [6.62033, 0.013708, 19.395458], [9.918163, 3.122479, 1.041098], [8.269144, 1.077024, 2.14413], [8.302813, 4.179366, 3.039398], [9.696007, 2.160949, 4.324916], [7.689391, 0.461385, 14.017543], [0.800681, 3.68571, 12.731459], [9.087586, 1.56808, 11.835155], [9.096327, 4.733506, 10.731774], [7.440461, 2.620352, 9.704145], [9.084119, 0.504224, 8.678233], [9.09064, 3.686293, 7.571515], [7.472725, 1.562359, 6.678089], [0.589011, 4.783254, 5.385977], [0.245669, 8.317992, 15.07779], [1.640154, 6.302227, 16.376002], [1.670002, 9.393729, 17.262288], [0.01928, 7.353284, 18.365978], [8.276354, 5.236493, 19.390869], [1.655355, 8.347252, 1.038607], [9.925677, 6.298231, 2.142002], [0.036736, 9.40753, 3.03127], [1.417544, 7.395224, 4.327507], [9.352418, 5.676263, 14.037808], [2.44783, 8.910374, 12.73811], [0.833897, 6.781356, 11.850922], [0.840139, 9.964984, 10.733955], [9.094197, 7.844332, 9.708939], [0.821621, 5.731394, 8.679247], [0.831394, 8.909957, 7.575604], [9.12198, 6.792284, 6.685274], [2.245232, 10.005938, 5.389142]]}}, {"cell": "Σ5(310) tilt boundary with one Nb", "site": "in place of one Ta, 0.1 Å from site 2, 13 neighbours at 2.65–3.49 Å and the next at 4.49", "energy_from_the_grain_eV": -0.047, "k_mesh": [3, 3, 2], "energy_eV": -1068585.524582686, "stress_GPa": [[4.3989, -0.6081, 0.0345], [-0.6081, 2.4487, 0.0063], [0.0345, 0.0063, -0.2923]], "total_site_moment_bohr_magnetons": 0.0, "start_made_by": "relaxation in the learned potential PET-OMat", "start_angstrom": {"symbols": ["Ta", "Ta", "Ta", "Ta", "Ta", "Ta", "Ta", "Ta", "Ta", "Ta", "Ta", "Ta", "Ta", "Ta", "Ta", "Ta", "Nb", "Ta", "Ta", "Ta", "Ta", "Ta", "Ta", "Ta", "Ta", "Ta", "Ta", "Ta", "Ta", "Ta", "Ta", "Ta", "Ta", "Ta", "Ta", "Ta", "Ta", "Ta", "Ta", "Ta", "Ta", "Ta", "Ta", "Ta", "Ta", "Ta", "Ta", "Ta", "Ta", "Ta", "Ta", "Ta", "Ta", "Ta", "Ta", "Ta", "Ta", "Ta", "Ta", "Ta", "Ta", "Ta", "Ta", "Ta", "Ta", "Ta", "Ta", "Ta", "Ta", "Ta", "Ta", "Ta", "Ta", "Ta", "Ta", "Ta", "Ta", "Ta", "Ta", "Ta", "Ta", "Ta", "Ta", "Ta", "Ta", "Ta", "Ta", "Ta", "Ta", "Ta", "Ta", "Ta", "Ta", "Ta", "Ta", "Ta", "Ta", "Ta", "Ta", "Ta", "Ta", "Ta", "Ta", "Ta", "Ta", "Ta", "Ta", "Ta"], "cell": [[9.9156, 0.0, 0.0], [0.0, 10.45196, 0.0], [0.0, 0.0, 19.384134]], "positions": [[1.895249, 3.084421, 15.084767], [3.284547, 1.068242, 16.373971], [3.312485, 4.174434, 17.26736], [1.668021, 2.128659, 18.373306], [9.921682, 0.014217, 19.400218], [3.299486, 3.121249, 1.045909], [1.646743, 1.088068, 2.15533], [1.694298, 4.16638, 3.059575], [3.154933, 2.136656, 4.299765], [1.069478, 0.470919, 14.01728], [4.109802, 3.676351, 12.72647], [2.48997, 1.555545, 11.83222], [2.496062, 4.734952, 10.729682], [0.834562, 2.624019, 9.711542], [2.46756, 0.508802, 8.662141], [2.473859, 3.686603, 7.561675], [0.87429, 1.564336, 6.640727], [3.921669, 4.765242, 5.396552], [3.548853, 8.309338, 15.080609], [4.936255, 6.294076, 16.372984], [4.967036, 9.39908, 17.261982], [3.32033, 7.353976, 18.370491], [1.658499, 5.237829, 19.399391], [4.95588, 8.346101, 1.035418], [3.304151, 6.300446, 2.147421], [3.333735, 9.416898, 3.027483], [4.699983, 7.410497, 4.335103], [2.722802, 5.696094, 14.01848], [5.762987, 8.904306, 12.728891], [4.141213, 6.782772, 11.834999], [4.147431, 9.961704, 10.730259], [2.487261, 7.845859, 9.706219], [4.130817, 5.727085, 8.674377], [4.14599, 8.902363, 7.578274], [2.521109, 6.78469, 6.675774], [5.535694, 10.011423, 5.382391], [5.19555, 3.085637, 15.084798], [6.590351, 1.069207, 16.369785], [6.619201, 4.173317, 17.263361], [4.973303, 2.128191, 18.367192], [3.309613, 0.011177, 19.394282], [6.605225, 3.120706, 1.030115], [4.97293, 1.069033, 2.132116], [4.995173, 4.18466, 3.031952], [6.39421, 2.161595, 4.31926], [4.371619, 0.471901, 14.016869], [7.416202, 3.676686, 12.729053], [5.795471, 1.554774, 11.836902], [5.800846, 4.734851, 10.732747], [4.136307, 2.619393, 9.702276], [5.784022, 0.501386, 8.688483], [5.794414, 3.689237, 7.581097], [4.185352, 1.574189, 6.691092], [7.249996, 4.751298, 5.405741], [6.856579, 8.305544, 15.080968], [8.243493, 6.29394, 16.374815], [8.271727, 9.400519, 17.263501], [6.625576, 7.354705, 18.369296], [4.961805, 5.238572, 19.398165], [8.260321, 8.34739, 1.039727], [6.605252, 6.311533, 2.142874], [6.647909, 9.397415, 3.038689], [8.067571, 7.377796, 4.319087], [6.024552, 5.695665, 14.01697], [9.06957, 8.901991, 12.724955], [7.446562, 6.781967, 11.836087], [7.45472, 9.961372, 10.73], [5.791358, 7.843612, 9.705429], [7.432582, 5.72511, 8.681332], [7.438602, 8.914017, 7.573183], [5.828025, 6.781045, 6.670494], [8.84154, 10.007634, 5.383984], [8.507363, 3.080999, 15.083184], [9.896429, 1.068535, 16.373909], [9.925268, 4.173595, 17.265174], [8.279012, 2.12814, 18.3686], [6.616414, 0.009609, 19.392843], [9.919394, 3.123963, 1.041308], [8.26912, 1.073321, 2.142839], [8.287502, 4.197072, 3.017083], [9.623765, 2.21914, 4.350833], [7.685251, 0.465069, 14.019454], [0.806097, 3.676585, 12.727968], [9.099625, 1.555101, 11.836232], [9.105414, 4.734472, 10.732852], [7.449601, 2.615593, 9.707383], [9.096957, 0.503277, 8.669858], [9.110859, 3.669853, 7.569999], [7.460245, 1.561805, 6.688897], [0.545823, 4.838798, 5.37077], [0.242604, 8.309874, 15.081696], [1.632498, 6.295219, 16.373341], [1.661419, 9.399668, 17.265163], [0.015921, 7.355092, 18.371289], [8.269777, 5.238044, 19.39435], [1.646262, 8.350509, 1.038243], [9.931912, 6.298445, 2.143827], [0.032976, 9.417637, 3.038147], [1.414665, 7.415532, 4.330578], [9.331519, 5.695479, 14.019066], [2.457743, 8.904062, 12.725564], [0.837411, 6.780767, 11.835712], [0.84305, 9.963914, 10.725035], [9.09845, 7.846543, 9.705656], [0.829263, 5.727083, 8.680982], [0.835857, 8.902201, 7.57277], [9.114954, 6.799959, 6.69892], [2.306171, 9.985487, 5.420425]]}, "relaxed_by_dft_angstrom": {"symbols": ["Ta", "Ta", "Ta", "Ta", "Ta", "Ta", "Ta", "Ta", "Ta", "Ta", "Ta", "Ta", "Ta", "Ta", "Ta", "Ta", "Nb", "Ta", "Ta", "Ta", "Ta", "Ta", "Ta", "Ta", "Ta", "Ta", "Ta", "Ta", "Ta", "Ta", "Ta", "Ta", "Ta", "Ta", "Ta", "Ta", "Ta", "Ta", "Ta", "Ta", "Ta", "Ta", "Ta", "Ta", "Ta", "Ta", "Ta", "Ta", "Ta", "Ta", "Ta", "Ta", "Ta", "Ta", "Ta", "Ta", "Ta", "Ta", "Ta", "Ta", "Ta", "Ta", "Ta", "Ta", "Ta", "Ta", "Ta", "Ta", "Ta", "Ta", "Ta", "Ta", "Ta", "Ta", "Ta", "Ta", "Ta", "Ta", "Ta", "Ta", "Ta", "Ta", "Ta", "Ta", "Ta", "Ta", "Ta", "Ta", "Ta", "Ta", "Ta", "Ta", "Ta", "Ta", "Ta", "Ta", "Ta", "Ta", "Ta", "Ta", "Ta", "Ta", "Ta", "Ta", "Ta", "Ta", "Ta", "Ta"], "cell": [[9.9156, 0.0, 0.0], [0.0, 10.45196, 0.0], [0.0, 0.0, 19.384134]], "positions": [[1.907916, 3.073695, 15.08124], [3.284731, 1.065233, 16.380851], [3.310228, 4.178275, 17.267952], [1.667908, 2.12869, 18.375243], [9.923213, 0.01534, 19.402978], [3.300826, 3.119198, 1.04751], [1.651174, 1.085655, 2.161251], [1.703666, 4.166794, 3.063743], [3.166178, 2.131582, 4.304957], [1.06669, 0.46966, 14.01625], [4.111499, 3.676993, 12.721661], [2.482629, 1.560648, 11.831778], [2.493837, 4.737156, 10.731717], [0.833187, 2.626856, 9.711599], [2.458935, 0.509233, 8.657415], [2.468289, 3.685753, 7.558755], [0.878809, 1.567727, 6.633528], [3.914455, 4.778746, 5.38552], [3.543891, 8.308445, 15.080116], [4.937105, 6.296216, 16.372111], [4.969977, 9.397857, 17.261796], [3.321014, 7.354933, 18.368332], [1.663605, 5.236025, 19.397025], [4.960723, 8.347348, 1.039029], [3.310206, 6.296361, 2.144891], [3.334348, 9.419389, 3.028906], [4.693222, 7.412306, 4.334519], [2.733253, 5.686297, 14.022939], [5.759161, 8.910642, 12.732923], [4.140081, 6.7865, 11.836563], [4.145292, 9.965547, 10.728864], [2.487672, 7.845286, 9.706063], [4.129306, 5.728744, 8.672723], [4.142634, 8.902468, 7.581488], [2.51647, 6.789759, 6.680378], [5.512888, 10.022519, 5.378906], [5.186189, 3.088366, 15.085653], [6.588096, 1.072433, 16.369858], [6.617659, 4.172805, 17.265088], [4.975071, 2.129689, 18.370423], [3.312192, 0.011636, 19.396975], [6.610311, 3.121734, 1.034665], [4.979502, 1.064378, 2.131907], [4.999045, 4.179596, 3.030883], [6.396662, 2.158832, 4.314655], [4.358794, 0.476733, 14.01577], [7.414184, 3.679016, 12.72474], [5.79354, 1.554267, 11.836725], [5.799743, 4.739106, 10.72666], [4.132134, 2.622024, 9.698691], [5.782454, 0.504021, 8.687122], [5.792882, 3.692795, 7.577298], [4.174715, 1.574708, 6.69823], [7.251584, 4.757401, 5.404492], [6.867046, 8.300714, 15.079094], [8.242886, 6.291532, 16.381762], [8.268755, 9.403557, 17.268678], [6.626443, 7.355252, 18.372914], [4.964049, 5.239698, 19.397866], [8.262886, 8.347879, 1.045791], [6.609155, 6.311379, 2.146916], [6.657768, 9.396805, 3.051279], [8.085194, 7.368468, 4.312708], [6.026492, 5.694242, 14.01665], [9.069063, 8.903117, 12.7192], [7.440176, 6.786557, 11.833095], [7.452493, 9.965761, 10.727682], [5.790538, 7.848093, 9.70507], [7.431377, 5.728653, 8.676279], [7.431543, 8.920083, 7.568601], [5.828049, 6.784663, 6.668436], [8.839708, 10.007938, 5.38306], [8.503828, 3.08308, 15.081491], [9.89446, 1.069491, 16.374201], [9.930217, 4.172252, 17.264133], [8.280951, 2.129278, 18.369996], [6.621036, 0.010184, 19.394217], [9.922382, 3.122661, 1.043653], [8.270594, 1.07098, 2.145753], [8.292615, 4.196311, 3.023607], [9.631843, 2.196869, 4.341879], [7.690094, 0.461368, 14.021629], [0.802273, 3.683261, 12.735252], [9.098496, 1.5599, 11.836064], [9.106668, 4.738129, 10.733887], [7.448647, 2.617914, 9.70487], [9.097228, 0.5069, 8.664421], [9.109114, 3.667666, 7.573861], [7.457129, 1.565195, 6.685179], [0.546636, 4.8127, 5.382773], [0.225671, 8.317967, 15.086393], [1.628996, 6.300142, 16.368908], [1.65966, 9.399437, 17.267496], [0.018681, 7.355321, 18.372469], [8.272316, 5.23794, 19.395467], [1.649703, 8.348978, 1.039104], [9.939339, 6.293624, 2.136565], [0.043502, 9.408751, 3.044402], [1.43392, 7.379246, 4.318169], [9.314345, 5.705072, 14.016015], [2.455769, 8.908209, 12.722909], [0.838458, 6.780775, 11.836743], [0.841321, 9.967014, 10.720996], [9.093641, 7.848907, 9.703383], [0.826831, 5.72556, 8.681963], [0.831659, 8.900663, 7.575489], [9.111815, 6.800784, 6.698459], [2.305609, 9.970803, 5.417433]]}}, {"cell": "Σ5(310) tilt boundary with one Nb", "site": "in place of one Ta, 0.0 Å from site 3, 14 neighbours at 2.79–3.67 Å and the next at 4.47", "energy_from_the_grain_eV": -0.032, "k_mesh": [3, 3, 2], "energy_eV": -1068585.5096511994, "stress_GPa": [[4.4118, -0.589, 0.0067], [-0.589, 2.465, 0.0137], [0.0067, 0.0137, -0.3357]], "total_site_moment_bohr_magnetons": 0.0, "start_made_by": "relaxation in the learned potential PET-OMat", "start_angstrom": {"symbols": ["Ta", "Ta", "Ta", "Ta", "Ta", "Ta", "Ta", "Ta", "Ta", "Ta", "Ta", "Ta", "Ta", "Ta", "Ta", "Ta", "Ta", "Ta", "Ta", "Ta", "Ta", "Ta", "Ta", "Ta", "Ta", "Ta", "Ta", "Ta", "Ta", "Ta", "Ta", "Ta", "Ta", "Ta", "Ta", "Ta", "Ta", "Ta", "Ta", "Ta", "Ta", "Ta", "Ta", "Ta", "Ta", "Ta", "Ta", "Ta", "Ta", "Ta", "Ta", "Ta", "Ta", "Ta", "Ta", "Ta", "Ta", "Ta", "Ta", "Ta", "Ta", "Ta", "Ta", "Ta", "Ta", "Nb", "Ta", "Ta", "Ta", "Ta", "Ta", "Ta", "Ta", "Ta", "Ta", "Ta", "Ta", "Ta", "Ta", "Ta", "Ta", "Ta", "Ta", "Ta", "Ta", "Ta", "Ta", "Ta", "Ta", "Ta", "Ta", "Ta", "Ta", "Ta", "Ta", "Ta", "Ta", "Ta", "Ta", "Ta", "Ta", "Ta", "Ta", "Ta", "Ta", "Ta", "Ta", "Ta"], "cell": [[9.9156, 0.0, 0.0], [0.0, 10.45196, 0.0], [0.0, 0.0, 19.384134]], "positions": [[1.884625, 3.087092, 15.084833], [3.282832, 1.071572, 16.368309], [3.313459, 4.175652, 17.263177], [1.669623, 2.130201, 18.370009], [9.920115, 0.012694, 19.396419], [3.30084, 3.12364, 1.036751], [1.65434, 1.079612, 2.143271], [1.684581, 4.184287, 3.032151], [3.073118, 2.172839, 4.32854], [1.052551, 0.473536, 14.014874], [4.115975, 3.676572, 12.722993], [2.494167, 1.551557, 11.836951], [2.498502, 4.732236, 10.726493], [0.83497, 2.620934, 9.705262], [2.479675, 0.504387, 8.678698], [2.489051, 3.684278, 7.572576], [0.866242, 1.563021, 6.680456], [3.912337, 4.775286, 5.394558], [3.557502, 8.303042, 15.08283], [4.941529, 6.291605, 16.372267], [4.962189, 9.405533, 17.266035], [3.319775, 7.355905, 18.370195], [1.657186, 5.240159, 19.396531], [4.952955, 8.349579, 1.037473], [3.306456, 6.30588, 2.143388], [3.337013, 9.411428, 3.032923], [4.723795, 7.400122, 4.328228], [2.734496, 5.689185, 14.02697], [5.767387, 8.895276, 12.717513], [4.126056, 6.783875, 11.831972], [4.147549, 9.961536, 10.729852], [2.487271, 7.846939, 9.702196], [4.134309, 5.731219, 8.678574], [4.14235, 8.909071, 7.573414], [2.518425, 6.788962, 6.679718], [5.563854, 10.002754, 5.394253], [5.192924, 3.085552, 15.083921], [6.590512, 1.071367, 16.370628], [6.623155, 4.173797, 17.259819], [4.97216, 2.130732, 18.367295], [3.309585, 0.013598, 19.396501], [6.605799, 3.123953, 1.035927], [4.960062, 1.079338, 2.142988], [4.990267, 4.185737, 3.031512], [6.375247, 2.174291, 4.329195], [4.390734, 0.457731, 14.022584], [7.412493, 3.660212, 12.741502], [5.794024, 1.554983, 11.834424], [5.810602, 4.743795, 10.738086], [4.142307, 2.621976, 9.705358], [5.784494, 0.505355, 8.675977], [5.793963, 3.683078, 7.57292], [4.171516, 1.563719, 6.680088], [7.220674, 4.774281, 5.396183], [6.829789, 8.321592, 15.091356], [8.240031, 6.299128, 16.360327], [8.269698, 9.399889, 17.263377], [6.627031, 7.355009, 18.36618], [4.962852, 5.239181, 19.395363], [8.25804, 8.348905, 1.03606], [6.612411, 6.305623, 2.141628], [6.642495, 9.410206, 3.032387], [8.031375, 7.39737, 4.327702], [6.014097, 5.704672, 14.002629], [9.063192, 8.89046, 12.720041], [7.450155, 6.781285, 11.846604], [7.454972, 9.972159, 10.724353], [5.794324, 7.84665, 9.705132], [7.4371, 5.726099, 8.669404], [7.446452, 8.908984, 7.57514], [5.82381, 6.790058, 6.677348], [8.872334, 9.999096, 5.396164], [8.526917, 3.069246, 15.08099], [9.898764, 1.063956, 16.379866], [9.921517, 4.179207, 17.263443], [8.276647, 2.129993, 18.37043], [6.61473, 0.013768, 19.397232], [9.911102, 3.123923, 1.036767], [8.26436, 1.079818, 2.1431], [8.294779, 4.184683, 3.031522], [9.681655, 2.173134, 4.329299], [7.684694, 0.460602, 14.017071], [0.810411, 3.67147, 12.719111], [9.099751, 1.555688, 11.834161], [9.100799, 4.740345, 10.736895], [7.44699, 2.623287, 9.70699], [9.091322, 0.50389, 8.67671], [9.100623, 3.682933, 7.573641], [7.477508, 1.563201, 6.678454], [0.60558, 4.77619, 5.394012], [0.236908, 8.309161, 15.080884], [1.633215, 6.298637, 16.372816], [1.663332, 9.398732, 17.262706], [0.012509, 7.355205, 18.366494], [8.267366, 5.239278, 19.393986], [1.647938, 8.349415, 1.036698], [9.917789, 6.305229, 2.142425], [0.031458, 9.410978, 3.031247], [1.416345, 7.400796, 4.330382], [9.365367, 5.676814, 14.028771], [2.45806, 8.911052, 12.733539], [0.855024, 6.77819, 11.838999], [0.843401, 9.959811, 10.732939], [9.093526, 7.841396, 9.714849], [0.825612, 5.730126, 8.680684], [0.835651, 8.908262, 7.576324], [9.13081, 6.79037, 6.679771], [2.258751, 10.001062, 5.39567]]}, "relaxed_by_dft_angstrom": {"symbols": ["Ta", "Ta", "Ta", "Ta", "Ta", "Ta", "Ta", "Ta", "Ta", "Ta", "Ta", "Ta", "Ta", "Ta", "Ta", "Ta", "Ta", "Ta", "Ta", "Ta", "Ta", "Ta", "Ta", "Ta", "Ta", "Ta", "Ta", "Ta", "Ta", "Ta", "Ta", "Ta", "Ta", "Ta", "Ta", "Ta", "Ta", "Ta", "Ta", "Ta", "Ta", "Ta", "Ta", "Ta", "Ta", "Ta", "Ta", "Ta", "Ta", "Ta", "Ta", "Ta", "Ta", "Ta", "Ta", "Ta", "Ta", "Ta", "Ta", "Ta", "Ta", "Ta", "Ta", "Ta", "Ta", "Nb", "Ta", "Ta", "Ta", "Ta", "Ta", "Ta", "Ta", "Ta", "Ta", "Ta", "Ta", "Ta", "Ta", "Ta", "Ta", "Ta", "Ta", "Ta", "Ta", "Ta", "Ta", "Ta", "Ta", "Ta", "Ta", "Ta", "Ta", "Ta", "Ta", "Ta", "Ta", "Ta", "Ta", "Ta", "Ta", "Ta", "Ta", "Ta", "Ta", "Ta", "Ta", "Ta"], "cell": [[9.9156, 0.0, 0.0], [0.0, 10.45196, 0.0], [0.0, 0.0, 19.384134]], "positions": [[1.868007, 3.094642, 15.091883], [3.277686, 1.072173, 16.363376], [3.311182, 4.171641, 17.26627], [1.672061, 2.127028, 18.370516], [9.923181, 0.008984, 19.395973], [3.303161, 3.119585, 1.037862], [1.659168, 1.073704, 2.143027], [1.688672, 4.179159, 3.035393], [3.080921, 2.163272, 4.32406], [1.030332, 0.480956, 14.010042], [4.12094, 3.683157, 12.721493], [2.496739, 1.552569, 11.841681], [2.499734, 4.736511, 10.725869], [0.835926, 2.626734, 9.703838], [2.479477, 0.508309, 8.680405], [2.486748, 3.690263, 7.573474], [0.86482, 1.569481, 6.684543], [3.910356, 4.776621, 5.391904], [3.571075, 8.290586, 15.080838], [4.941167, 6.283995, 16.378668], [4.956832, 9.406317, 17.270697], [3.318062, 7.351148, 18.372336], [1.657338, 5.237678, 19.396806], [4.954689, 8.344996, 1.039843], [3.309284, 6.301007, 2.143391], [3.340663, 9.404239, 3.036892], [4.734821, 7.388785, 4.323754], [2.735175, 5.687542, 14.02437], [5.774927, 8.888835, 12.711905], [4.118556, 6.789909, 11.828802], [4.147327, 9.966271, 10.731485], [2.487191, 7.853691, 9.699532], [4.132885, 5.735711, 8.679419], [4.139305, 8.91546, 7.572831], [2.51725, 6.794787, 6.681271], [5.555144, 10.006346, 5.388515], [5.192917, 3.080207, 15.080862], [6.58923, 1.067024, 16.369828], [6.627129, 4.16797, 17.257987], [4.972332, 2.12725, 18.366711], [3.310856, 0.009563, 19.395457], [6.608404, 3.119731, 1.038327], [4.963281, 1.07329, 2.142951], [4.993065, 4.18073, 3.033282], [6.381028, 2.166867, 4.325361], [4.405589, 0.442544, 14.026184], [7.409212, 3.666239, 12.747465], [5.79342, 1.559822, 11.834954], [5.813377, 4.75114, 10.738393], [4.143272, 2.626615, 9.705594], [5.783785, 0.511398, 8.675536], [5.79333, 3.688202, 7.574475], [4.169698, 1.570421, 6.681697], [7.208828, 4.78106, 5.389295], [6.80293, 8.338815, 15.107511], [8.232955, 6.300298, 16.355278], [8.266289, 9.397016, 17.267143], [6.628079, 7.35174, 18.367533], [4.965062, 5.2346, 19.394605], [8.260314, 8.344622, 1.037232], [6.616732, 6.299292, 2.140878], [6.645885, 9.40492, 3.03486], [8.037546, 7.391054, 4.323894], [6.000224, 5.712631, 14.004873], [9.063313, 8.892534, 12.715817], [7.454256, 6.786665, 11.84482], [7.456535, 9.977846, 10.721452], [5.796285, 7.851022, 9.703158], [7.437121, 5.730942, 8.667704], [7.444773, 8.916179, 7.573718], [5.821759, 6.79588, 6.681189], [8.867266, 10.003464, 5.390792], [8.540734, 3.05811, 15.079555], [9.900729, 1.058632, 16.387437], [9.917754, 4.180086, 17.266546], [8.276483, 2.126851, 18.373378], [6.615641, 0.01128, 19.397823], [9.913301, 3.120399, 1.039599], [8.267525, 1.075492, 2.144179], [8.299084, 4.178362, 3.036165], [9.692396, 2.163011, 4.325942], [7.683476, 0.463989, 14.010959], [0.814144, 3.671855, 12.715484], [9.095806, 1.563181, 11.830922], [9.099356, 4.748577, 10.737789], [7.447202, 2.628825, 9.705899], [9.090634, 0.510149, 8.676242], [9.096826, 3.689016, 7.571815], [7.475292, 1.567773, 6.679343], [0.59911, 4.781061, 5.389138], [0.226241, 8.306827, 15.080886], [1.628407, 6.294936, 16.369262], [1.666354, 9.392756, 17.260149], [0.011259, 7.351881, 18.364752], [8.268775, 5.235551, 19.393956], [1.650084, 8.344891, 1.037778], [9.92033, 6.299237, 2.143028], [0.034612, 9.405604, 3.032726], [1.422223, 7.393009, 4.326781], [9.378153, 5.665377, 14.033282], [2.455593, 8.918341, 12.740231], [0.860013, 6.782276, 11.839456], [0.844966, 9.965951, 10.734365], [9.094283, 7.84634, 9.713039], [0.825257, 5.735139, 8.680728], [0.833006, 8.913663, 7.576752], [9.127703, 6.794559, 6.680639], [2.249356, 10.006508, 5.389829]]}}, {"cell": "clean Σ5(210) tilt boundary", "k_mesh": [3, 5, 2], "energy_eV": -835308.8032134116, "stress_GPa": [[0.7953, 0.0157, -0.1755], [0.0157, 1.0416, 0.3076], [-0.1755, 0.3076, 0.9779]], "total_site_moment_bohr_magnetons": 0.0, "start_made_by": "relaxation in the learned potential PET-OMat", "start_angstrom": {"symbols": ["Ta", "Ta", "Ta", "Ta", "Ta", "Ta", "Ta", "Ta", "Ta", "Ta", "Ta", "Ta", "Ta", "Ta", "Ta", "Ta", "Ta", "Ta", "Ta", "Ta", "Ta", "Ta", "Ta", "Ta", "Ta", "Ta", "Ta", "Ta", "Ta", "Ta", "Ta", "Ta", "Ta", "Ta", "Ta", "Ta", "Ta", "Ta", "Ta", "Ta", "Ta", "Ta", "Ta", "Ta", "Ta", "Ta", "Ta", "Ta", "Ta", "Ta", "Ta", "Ta", "Ta", "Ta", "Ta", "Ta", "Ta", "Ta", "Ta", "Ta", "Ta", "Ta", "Ta", "Ta", "Ta", "Ta", "Ta", "Ta", "Ta", "Ta", "Ta", "Ta", "Ta", "Ta", "Ta", "Ta", "Ta", "Ta", "Ta", "Ta", "Ta", "Ta", "Ta", "Ta"], "cell": [[9.9156, 0.0, 0.0], [0.0, 7.390652, -0.0], [-0.110173, -1.354953, 21.16825]], "positions": [[2.331821, 5.720113, 16.46456], [0.707757, 3.437848, 17.27122], [2.367544, 1.198331, 17.72173], [0.707716, -0.966713, 18.577754], [2.358245, 4.180233, 19.387665], [0.709623, 1.94522, 20.054784], [2.362654, -0.242961, 20.779695], [0.817582, 6.259807, 0.418793], [2.470614, 4.071626, 1.143704], [0.821991, 1.836613, 1.810823], [2.47252, 6.983559, 2.620734], [0.812692, 4.818515, 3.476759], [2.47248, 2.578999, 3.927269], [0.848415, 0.296733, 4.733928], [2.388651, 2.924441, 15.149951], [0.732901, 0.554519, 15.19056], [2.448808, 5.698879, 13.828199], [0.764346, 3.420771, 13.027837], [2.407358, 1.151519, 12.613244], [0.765947, 6.351472, 11.695096], [2.420421, 4.150055, 10.894097], [0.759815, 1.866792, 10.304392], [2.41429, -0.334626, 9.503392], [0.772878, 4.865328, 8.585244], [2.41589, 2.596075, 8.170651], [0.731429, 0.317967, 7.370289], [2.447335, 5.462327, 6.007928], [0.791585, 3.092405, 6.048538], [5.637021, 5.720113, 16.46456], [4.012957, 3.437848, 17.27122], [5.672744, 1.198331, 17.72173], [4.012916, -0.966713, 18.577754], [5.663445, 4.180233, 19.387665], [4.014823, 1.94522, 20.054784], [5.667854, -0.242961, 20.779695], [4.122782, 6.259807, 0.418793], [5.775814, 4.071626, 1.143704], [4.127191, 1.836613, 1.810823], [5.77772, 6.983559, 2.620734], [4.117892, 4.818515, 3.476759], [5.77768, 2.578999, 3.927269], [4.153615, 0.296733, 4.733928], [5.693851, 2.924441, 15.149951], [4.038101, 0.554519, 15.19056], [5.754008, 5.698879, 13.828199], [4.069546, 3.420771, 13.027837], [5.712558, 1.151519, 12.613244], [4.071147, 6.351472, 11.695096], [5.725621, 4.150055, 10.894097], [4.065015, 1.866792, 10.304392], [5.71949, -0.334626, 9.503392], [4.078078, 4.865328, 8.585244], [5.72109, 2.596075, 8.170651], [4.036629, 0.317967, 7.370289], [5.752535, 5.462327, 6.007928], [4.096785, 3.092405, 6.048538], [8.942221, 5.720113, 16.46456], [7.318157, 3.437848, 17.27122], [8.977944, 1.198331, 17.72173], [7.318116, -0.966713, 18.577754], [8.968645, 4.180233, 19.387665], [7.320023, 1.94522, 20.054784], [8.973054, -0.242961, 20.779695], [7.427982, 6.259807, 0.418793], [9.081014, 4.071626, 1.143704], [7.432391, 1.836613, 1.810823], [9.08292, 6.983559, 2.620734], [7.423092, 4.818515, 3.476759], [9.08288, 2.578999, 3.927269], [7.458815, 0.296733, 4.733928], [8.999051, 2.924441, 15.149951], [7.343301, 0.554519, 15.19056], [9.059208, 5.698879, 13.828199], [7.374746, 3.420771, 13.027837], [9.017758, 1.151519, 12.613244], [7.376347, 6.351472, 11.695096], [9.030821, 4.150055, 10.894097], [7.370215, 1.866792, 10.304392], [9.02469, -0.334626, 9.503392], [7.383278, 4.865328, 8.585244], [9.02629, 2.596075, 8.170651], [7.341829, 0.317967, 7.370289], [9.057735, 5.462327, 6.007928], [7.401985, 3.092405, 6.048538]]}, "relaxed_by_dft_angstrom": {"symbols": ["Ta", "Ta", "Ta", "Ta", "Ta", "Ta", "Ta", "Ta", "Ta", "Ta", "Ta", "Ta", "Ta", "Ta", "Ta", "Ta", "Ta", "Ta", "Ta", "Ta", "Ta", "Ta", "Ta", "Ta", "Ta", "Ta", "Ta", "Ta", "Ta", "Ta", "Ta", "Ta", "Ta", "Ta", "Ta", "Ta", "Ta", "Ta", "Ta", "Ta", "Ta", "Ta", "Ta", "Ta", "Ta", "Ta", "Ta", "Ta", "Ta", "Ta", "Ta", "Ta", "Ta", "Ta", "Ta", "Ta", "Ta", "Ta", "Ta", "Ta", "Ta", "Ta", "Ta", "Ta", "Ta", "Ta", "Ta", "Ta", "Ta", "Ta", "Ta", "Ta", "Ta", "Ta", "Ta", "Ta", "Ta", "Ta", "Ta", "Ta", "Ta", "Ta", "Ta", "Ta"], "cell": [[9.9156, 0.0, 0.0], [0.0, 7.390652, 0.0], [-0.110173, -1.354953, 21.16825]], "positions": [[2.364726, 5.75536, 16.463257], [0.719216, 3.47511, 17.212908], [2.372584, 1.212873, 17.732911], [0.716067, -0.950375, 18.573926], [2.365039, 4.183487, 19.363281], [0.711628, 1.952813, 20.061091], [2.363083, -0.239271, 20.784407], [0.817154, 6.256117, 0.414081], [2.468608, 4.064034, 1.137398], [0.815198, 1.833359, 1.835207], [2.464169, 6.967221, 2.624562], [0.807653, 4.803973, 3.465577], [2.461021, 2.541736, 3.985581], [0.815511, 0.261486, 4.735232], [2.391079, 2.833322, 15.153283], [0.73687, 0.506057, 15.173899], [2.424393, 5.732761, 13.83112], [0.758031, 3.450797, 13.090516], [2.407962, 1.176406, 12.5863], [0.762352, 6.370511, 11.702015], [2.417459, 4.134384, 10.928939], [0.762777, 1.882463, 10.269549], [2.417885, -0.353665, 9.496474], [0.772275, 4.84044, 8.612188], [2.422205, 2.56605, 8.107973], [0.755844, 0.284086, 7.367368], [2.443366, 5.51079, 6.024589], [0.789157, 3.183525, 6.045205], [5.669926, 5.75536, 16.463257], [4.024416, 3.47511, 17.212908], [5.677784, 1.212873, 17.732911], [4.021267, -0.950375, 18.573926], [5.670239, 4.183487, 19.363281], [4.016828, 1.952813, 20.061091], [5.668283, -0.239271, 20.784407], [4.122354, 6.256117, 0.414081], [5.773808, 4.064034, 1.137398], [4.120398, 1.833359, 1.835207], [5.769369, 6.967221, 2.624562], [4.112853, 4.803973, 3.465577], [5.766221, 2.541736, 3.985581], [4.120711, 0.261486, 4.735232], [5.696279, 2.833322, 15.153283], [4.04207, 0.506057, 15.173899], [5.729593, 5.732761, 13.83112], [4.063231, 3.450797, 13.090516], [5.713162, 1.176406, 12.5863], [4.067552, 6.370511, 11.702015], [5.722659, 4.134384, 10.928939], [4.067977, 1.882463, 10.269549], [5.723085, -0.353665, 9.496474], [4.077475, 4.84044, 8.612188], [5.727405, 2.56605, 8.107973], [4.061044, 0.284086, 7.367368], [5.748566, 5.51079, 6.024589], [4.094357, 3.183525, 6.045205], [8.975126, 5.75536, 16.463257], [7.329616, 3.47511, 17.212908], [8.982984, 1.212873, 17.732911], [7.326467, -0.950375, 18.573926], [8.975439, 4.183487, 19.363281], [7.322028, 1.952813, 20.061091], [8.973483, -0.239271, 20.784407], [7.427554, 6.256117, 0.414081], [9.079008, 4.064034, 1.137398], [7.425598, 1.833359, 1.835207], [9.074569, 6.967221, 2.624562], [7.418053, 4.803973, 3.465577], [9.071421, 2.541736, 3.985581], [7.425911, 0.261486, 4.735232], [9.001479, 2.833322, 15.153283], [7.34727, 0.506057, 15.173899], [9.034793, 5.732761, 13.83112], [7.368431, 3.450797, 13.090516], [9.018362, 1.176406, 12.5863], [7.372752, 6.370511, 11.702015], [9.027859, 4.134384, 10.928939], [7.373177, 1.882463, 10.269549], [9.028285, -0.353665, 9.496474], [7.382675, 4.84044, 8.612188], [9.032605, 2.56605, 8.107973], [7.366244, 0.284086, 7.367368], [9.053766, 5.51079, 6.024589], [7.399557, 3.183525, 6.045205]]}}, {"cell": "Σ5(210) tilt boundary with one Nb", "site": "in place of one Ta, 0.0 Å from site 4, 13 neighbours at 2.68–3.62 Å and the next at 4.10", "energy_from_the_grain_eV": -0.113, "k_mesh": [3, 5, 2], "energy_eV": -829928.2347186622, "stress_GPa": [[0.828, 0.0019, -0.2146], [0.0019, 1.0747, 0.2587], [-0.2146, 0.2587, 1.051]], "total_site_moment_bohr_magnetons": 0.0, "start_made_by": "relaxation in the learned potential PET-OMat", "start_angstrom": {"symbols": ["Ta", "Nb", "Ta", "Ta", "Ta", "Ta", "Ta", "Ta", "Ta", "Ta", "Ta", "Ta", "Ta", "Ta", "Ta", "Ta", "Ta", "Ta", "Ta", "Ta", "Ta", "Ta", "Ta", "Ta", "Ta", "Ta", "Ta", "Ta", "Ta", "Ta", "Ta", "Ta", "Ta", "Ta", "Ta", "Ta", "Ta", "Ta", "Ta", "Ta", "Ta", "Ta", "Ta", "Ta", "Ta", "Ta", "Ta", "Ta", "Ta", "Ta", "Ta", "Ta", "Ta", "Ta", "Ta", "Ta", "Ta", "Ta", "Ta", "Ta", "Ta", "Ta", "Ta", "Ta", "Ta", "Ta", "Ta", "Ta", "Ta", "Ta", "Ta", "Ta", "Ta", "Ta", "Ta", "Ta", "Ta", "Ta", "Ta", "Ta", "Ta", "Ta", "Ta", "Ta"], "cell": [[9.9156, 0.0, 0.0], [0.0, 7.390652, 0.0], [-0.110173, -1.354953, 21.16825]], "positions": [[2.363645, 5.761687, 16.475055], [0.715224, 3.490039, 17.185376], [2.366784, 1.228886, 17.738042], [0.713561, -0.925761, 18.581676], [2.353589, 4.187943, 19.355558], [0.710074, 1.954871, 20.082352], [2.362638, -0.235029, 20.791075], [0.814371, 6.259753, 0.413276], [2.467553, 4.070846, 1.143415], [0.811999, 1.83682, 1.842934], [2.461475, 6.9704, 2.627852], [0.80679, 4.806091, 3.471744], [2.459313, 2.543193, 3.992026], [0.80827, 0.263565, 4.738473], [2.399519, 2.817002, 15.162277], [0.741081, 0.485026, 15.167992], [2.442488, 5.722912, 13.844245], [0.765875, 3.443884, 13.105653], [2.415021, 1.170893, 12.592507], [0.770536, 6.366661, 11.714498], [2.423603, 4.129203, 10.939682], [0.770708, 1.878394, 10.277219], [2.425134, -0.356983, 9.502292], [0.778359, 4.838003, 8.622009], [2.430519, 2.564919, 8.114378], [0.770374, 0.285124, 7.373145], [2.446188, 5.512824, 6.034787], [0.792852, 3.187603, 6.053404], [5.663729, 5.760216, 16.46587], [4.031723, 3.481126, 17.21577], [5.676422, 1.217458, 17.742701], [4.017319, -0.939917, 18.577909], [5.667029, 4.190376, 19.369979], [4.011051, 1.96167, 20.064888], [5.665832, -0.232648, 20.788786], [4.1187, 6.261118, 0.415329], [5.77201, 4.069109, 1.141604], [4.117191, 1.837433, 1.841808], [5.766469, 6.971588, 2.626833], [4.11215, 4.807248, 3.471018], [5.764254, 2.544637, 3.990969], [4.113911, 0.263687, 4.738374], [5.699997, 2.830319, 15.15512], [4.045498, 0.499676, 15.188804], [5.745954, 5.729373, 13.833954], [4.071035, 3.446702, 13.096543], [5.718756, 1.169827, 12.592264], [4.074741, 6.365931, 11.70621], [5.730517, 4.129876, 10.935371], [4.076029, 1.877559, 10.275647], [5.731209, -0.357219, 9.499566], [4.082723, 4.838081, 8.621131], [5.735802, 2.565153, 8.113122], [4.075794, 0.285042, 7.372556], [5.751421, 5.51219, 6.035053], [4.097018, 3.186987, 6.052691], [8.965796, 5.760716, 16.473615], [7.317766, 3.481077, 17.21649], [8.987874, 1.228928, 17.737653], [7.325593, -0.94021, 18.576949], [8.980843, 4.187898, 19.355816], [7.323566, 1.96155, 20.064736], [8.968667, -0.235087, 20.790938], [7.42619, 6.260859, 0.415316], [9.076025, 4.070527, 1.143248], [7.422825, 1.837359, 1.841906], [9.071544, 6.96999, 2.628543], [7.417369, 4.806888, 3.470839], [9.069553, 2.543007, 3.99259], [7.417133, 0.263344, 4.738578], [8.996098, 2.811789, 15.161529], [7.349312, 0.495072, 15.190002], [9.050298, 5.718273, 13.844394], [7.376745, 3.446234, 13.09494], [9.023836, 1.169752, 12.592306], [7.382247, 6.365573, 11.70645], [9.037807, 4.129058, 10.939328], [7.380937, 1.877393, 10.27571], [9.037328, -0.356728, 9.502759], [7.389464, 4.83827, 8.620322], [9.041197, 2.565007, 8.114075], [7.382242, 0.284774, 7.372809], [9.056646, 5.513172, 6.031029], [7.402715, 3.18737, 6.05278]]}, "relaxed_by_dft_angstrom": {"symbols": ["Ta", "Nb", "Ta", "Ta", "Ta", "Ta", "Ta", "Ta", "Ta", "Ta", "Ta", "Ta", "Ta", "Ta", "Ta", "Ta", "Ta", "Ta", "Ta", "Ta", "Ta", "Ta", "Ta", "Ta", "Ta", "Ta", "Ta", "Ta", "Ta", "Ta", "Ta", "Ta", "Ta", "Ta", "Ta", "Ta", "Ta", "Ta", "Ta", "Ta", "Ta", "Ta", "Ta", "Ta", "Ta", "Ta", "Ta", "Ta", "Ta", "Ta", "Ta", "Ta", "Ta", "Ta", "Ta", "Ta", "Ta", "Ta", "Ta", "Ta", "Ta", "Ta", "Ta", "Ta", "Ta", "Ta", "Ta", "Ta", "Ta", "Ta", "Ta", "Ta", "Ta", "Ta", "Ta", "Ta", "Ta", "Ta", "Ta", "Ta", "Ta", "Ta", "Ta", "Ta"], "cell": [[9.9156, 0.0, 0.0], [0.0, 7.390652, 0.0], [-0.110173, -1.354953, 21.16825]], "positions": [[2.371421, 5.762691, 16.48357], [0.724782, 3.488724, 17.191169], [2.371632, 1.227235, 17.739156], [0.718588, -0.928138, 18.592732], [2.356394, 4.187477, 19.353632], [0.712349, 1.956197, 20.078963], [2.368178, -0.231262, 20.792527], [0.817305, 6.263022, 0.413827], [2.46894, 4.072298, 1.143955], [0.814255, 1.839372, 1.841212], [2.46357, 6.977974, 2.628799], [0.806268, 4.814585, 3.472547], [2.458787, 2.554325, 3.989719], [0.81207, 0.274064, 4.743032], [2.38057, 2.830957, 15.163007], [0.741486, 0.497891, 15.148714], [2.415763, 5.706086, 13.851807], [0.759202, 3.428499, 13.089441], [2.41567, 1.161985, 12.583386], [0.764248, 6.359375, 11.717258], [2.421687, 4.125512, 10.941065], [0.769544, 1.87635, 10.267258], [2.424114, -0.361026, 9.505296], [0.776545, 4.833995, 8.624879], [2.429368, 2.566864, 8.109704], [0.770886, 0.28355, 7.375606], [2.443953, 5.510106, 6.042044], [0.790921, 3.18462, 6.049336], [5.677759, 5.761687, 16.469923], [4.037903, 3.47801, 17.213847], [5.680692, 1.214545, 17.738534], [4.023912, -0.946012, 18.582063], [5.672206, 4.192385, 19.370579], [4.015782, 1.965517, 20.061827], [5.668825, -0.232331, 20.786857], [4.120647, 6.264066, 0.417006], [5.773145, 4.072871, 1.140229], [4.118907, 1.840344, 1.837432], [5.768522, 6.978522, 2.627779], [4.111182, 4.815224, 3.471698], [5.763857, 2.555307, 3.986526], [4.117481, 0.272937, 4.74314], [5.699687, 2.829446, 15.15274], [4.045558, 0.508107, 15.174595], [5.72182, 5.712305, 13.840081], [4.061277, 3.427866, 13.098607], [5.717916, 1.16487, 12.58424], [4.068147, 6.357843, 11.711464], [5.72549, 4.124866, 10.942487], [4.074854, 1.876012, 10.266684], [5.729513, -0.361182, 9.503838], [4.081885, 4.833634, 8.62516], [5.734578, 2.567126, 8.109811], [4.076216, 0.283176, 7.375199], [5.749005, 5.51051, 6.044871], [4.096898, 3.183749, 6.048014], [8.981112, 5.762914, 16.483495], [7.326427, 3.477564, 17.214137], [8.990595, 1.227801, 17.739287], [7.329284, -0.945625, 18.582299], [8.98786, 4.187948, 19.354563], [7.324903, 1.965471, 20.062035], [8.969986, -0.231153, 20.79284], [7.429483, 6.264072, 0.417364], [9.077479, 4.07217, 1.144], [7.425035, 1.840321, 1.837475], [9.073452, 6.977945, 2.628729], [7.416947, 4.815128, 3.471568], [9.068618, 2.554223, 3.989749], [7.422095, 0.272896, 4.743173], [9.020932, 2.833464, 15.163967], [7.352464, 0.510511, 15.174789], [9.024824, 5.706632, 13.851255], [7.371952, 3.427374, 13.099586], [9.020287, 1.162389, 12.583787], [7.37553, 6.358074, 11.710961], [9.029411, 4.125548, 10.941409], [7.379896, 1.876209, 10.26673], [9.035056, -0.360844, 9.505427], [7.387004, 4.833772, 8.625362], [9.039829, 2.566989, 8.110045], [7.381556, 0.283469, 7.37527], [9.054095, 5.509722, 6.042118], [7.401171, 3.183514, 6.04817]]}}, {"cell": "Σ5(210) tilt boundary with one Nb", "site": "in place of one Ta, 0.1 Å from site 3, with like sites only 2.63 Å apart, 12 neighbours at 2.59–3.33 Å and the next at 4.16", "energy_from_the_grain_eV": -0.058, "k_mesh": [3, 5, 2], "energy_eV": -829928.1804978801, "stress_GPa": [[0.8288, 0.0011, -0.2162], [0.0011, 1.0357, 0.2927], [-0.2162, 0.2927, 1.0293]], "total_site_moment_bohr_magnetons": 0.0, "start_made_by": "relaxation in the learned potential PET-OMat", "start_angstrom": {"symbols": ["Ta", "Ta", "Ta", "Ta", "Ta", "Ta", "Ta", "Ta", "Ta", "Ta", "Ta", "Ta", "Ta", "Ta", "Ta", "Ta", "Ta", "Ta", "Ta", "Ta", "Ta", "Ta", "Ta", "Ta", "Ta", "Nb", "Ta", "Ta", "Ta", "Ta", "Ta", "Ta", "Ta", "Ta", "Ta", "Ta", "Ta", "Ta", "Ta", "Ta", "Ta", "Ta", "Ta", "Ta", "Ta", "Ta", "Ta", "Ta", "Ta", "Ta", "Ta", "Ta", "Ta", "Ta", "Ta", "Ta", "Ta", "Ta", "Ta", "Ta", "Ta", "Ta", "Ta", "Ta", "Ta", "Ta", "Ta", "Ta", "Ta", "Ta", "Ta", "Ta", "Ta", "Ta", "Ta", "Ta", "Ta", "Ta", "Ta", "Ta", "Ta", "Ta", "Ta", "Ta"], "cell": [[9.9156, 0.0, 0.0], [0.0, 7.390652, 0.0], [-0.110173, -1.354953, 21.16825]], "positions": [[2.354289, 5.758561, 16.466585], [0.717043, 3.476236, 17.219194], [2.371592, 1.213607, 17.739366], [0.712463, -0.951085, 18.581256], [2.361139, 4.182093, 19.371404], [0.709047, 1.951208, 20.068371], [2.359556, -0.241592, 20.792257], [0.813385, 6.25359, 0.422271], [2.465403, 4.061156, 1.145798], [0.810928, 1.82993, 1.844939], [2.458768, 6.964378, 2.633367], [0.805514, 4.800171, 3.473494], [2.457833, 2.536808, 3.994099], [0.807962, 0.260885, 4.747845], [2.396442, 2.841041, 15.160883], [0.740719, 0.512664, 15.178911], [2.44241, 5.739662, 13.835298], [0.768683, 3.45734, 13.096821], [2.41554, 1.181198, 12.592435], [0.773065, 6.376586, 11.700261], [2.427843, 4.137, 10.935049], [0.772664, 1.889095, 10.279433], [2.42399, -0.350612, 9.494326], [0.781761, 4.833005, 8.62071], [2.433988, 2.568402, 8.111348], [0.762292, 0.292162, 7.348643], [2.457067, 5.502141, 6.033287], [0.790928, 3.205261, 6.049876], [5.660363, 5.758401, 16.465688], [4.022512, 3.476321, 17.219646], [5.677054, 1.213205, 17.738999], [4.017646, -0.950587, 18.579875], [5.666435, 4.182077, 19.37089], [4.013853, 1.95122, 20.067799], [5.664683, -0.241447, 20.791082], [4.118978, 6.25343, 0.420527], [5.770997, 4.060817, 1.144145], [4.115344, 1.829531, 1.84362], [5.764756, 6.963158, 2.63034], [4.111687, 4.799471, 3.47143], [5.763648, 2.536332, 3.991196], [4.108266, 0.257424, 4.741932], [5.70054, 2.839425, 15.160473], [4.045684, 0.51051, 15.18158], [5.747359, 5.740321, 13.83387], [4.07411, 3.456875, 13.095568], [5.720997, 1.181156, 12.592468], [4.076042, 6.375154, 11.70259], [5.73287, 4.137072, 10.934675], [4.074602, 1.883598, 10.274287], [5.73293, -0.350675, 9.50227], [4.080246, 4.841925, 8.619045], [5.737159, 2.571404, 8.116315], [4.087508, 0.280181, 7.374186], [5.750753, 5.505671, 6.026738], [4.099326, 3.177531, 6.052602], [8.966013, 5.75877, 16.466553], [7.327515, 3.476426, 17.219274], [8.982425, 1.213372, 17.739087], [7.322973, -0.950999, 18.580153], [8.971668, 4.181927, 19.371291], [7.319642, 1.95103, 20.067876], [8.970089, -0.241657, 20.79221], [7.423734, 6.25337, 0.420525], [9.076222, 4.061174, 1.145504], [7.42219, 1.829227, 1.843548], [9.071615, 6.963588, 2.633265], [7.416084, 4.799146, 3.470895], [9.069054, 2.534808, 3.993635], [7.41685, 0.256499, 4.740278], [9.004913, 2.840643, 15.160768], [7.351231, 0.510514, 15.178628], [9.0538, 5.740409, 13.834923], [7.378889, 3.457441, 13.095591], [9.02665, 1.181856, 12.592517], [7.385076, 6.376088, 11.702527], [9.037889, 4.138267, 10.934656], [7.385135, 1.884694, 10.274779], [9.042401, -0.348889, 9.492555], [7.394096, 4.844319, 8.618542], [9.038829, 2.572259, 8.113951], [7.368609, 0.284508, 7.371679], [9.043869, 5.504968, 6.029351], [7.403293, 3.179069, 6.052475]]}, "relaxed_by_dft_angstrom": {"symbols": ["Ta", "Ta", "Ta", "Ta", "Ta", "Ta", "Ta", "Ta", "Ta", "Ta", "Ta", "Ta", "Ta", "Ta", "Ta", "Ta", "Ta", "Ta", "Ta", "Ta", "Ta", "Ta", "Ta", "Ta", "Ta", "Nb", "Ta", "Ta", "Ta", "Ta", "Ta", "Ta", "Ta", "Ta", "Ta", "Ta", "Ta", "Ta", "Ta", "Ta", "Ta", "Ta", "Ta", "Ta", "Ta", "Ta", "Ta", "Ta", "Ta", "Ta", "Ta", "Ta", "Ta", "Ta", "Ta", "Ta", "Ta", "Ta", "Ta", "Ta", "Ta", "Ta", "Ta", "Ta", "Ta", "Ta", "Ta", "Ta", "Ta", "Ta", "Ta", "Ta", "Ta", "Ta", "Ta", "Ta", "Ta", "Ta", "Ta", "Ta", "Ta", "Ta", "Ta", "Ta"], "cell": [[9.9156, 0.0, 0.0], [0.0, 7.390652, 0.0], [-0.110173, -1.354953, 21.16825]], "positions": [[2.371749, 5.746542, 16.465859], [0.723361, 3.466328, 17.222152], [2.374004, 1.20478, 17.737543], [0.718103, -0.958552, 18.579251], [2.365426, 4.179913, 19.3712], [0.711613, 1.949189, 20.067579], [2.362254, -0.243419, 20.789782], [0.81682, 6.250724, 0.42288], [2.467446, 4.058627, 1.14641], [0.813738, 1.828147, 1.843834], [2.464885, 6.966465, 2.631744], [0.805948, 4.805018, 3.474481], [2.458121, 2.541536, 3.993845], [0.812209, 0.269768, 4.742771], [2.394404, 2.834268, 15.161797], [0.741159, 0.510782, 15.167557], [2.415982, 5.736825, 13.832806], [0.759153, 3.452409, 13.102252], [2.412982, 1.184169, 12.586354], [0.764855, 6.378204, 11.696176], [2.421334, 4.140323, 10.94418], [0.770741, 1.895317, 10.268031], [2.416669, -0.345498, 9.485075], [0.777388, 4.84315, 8.631978], [2.432146, 2.586687, 8.116049], [0.771516, 0.338276, 7.32929], [2.455819, 5.510691, 6.046346], [0.792081, 3.215686, 6.05003], [5.676246, 5.743465, 16.464254], [4.028227, 3.464798, 17.222845], [5.67976, 1.203967, 17.737514], [4.023595, -0.959087, 18.579223], [5.671547, 4.179604, 19.371526], [4.016466, 1.948908, 20.066935], [5.668314, -0.244669, 20.788386], [4.121397, 6.252312, 0.419932], [5.772644, 4.060702, 1.144716], [4.117918, 1.828112, 1.838198], [5.768656, 6.966401, 2.626464], [4.113129, 4.801917, 3.473366], [5.76361, 2.540284, 3.985524], [4.115933, 0.26011, 4.744666], [5.699732, 2.834059, 15.163093], [4.045958, 0.510653, 15.171866], [5.720972, 5.736478, 13.831821], [4.064946, 3.451275, 13.101872], [5.718332, 1.182422, 12.585383], [4.065607, 6.376518, 11.703641], [5.72642, 4.138105, 10.945238], [4.072259, 1.887532, 10.2712], [5.730325, -0.348019, 9.508416], [4.076261, 4.848219, 8.623635], [5.735128, 2.58517, 8.125678], [4.097038, 0.290842, 7.371444], [5.749495, 5.493251, 6.044257], [4.102068, 3.16637, 6.051486], [8.981396, 5.746304, 16.465576], [7.333709, 3.464901, 17.223049], [8.98562, 1.204821, 17.737249], [7.328497, -0.95901, 18.578905], [8.977565, 4.179984, 19.37117], [7.322465, 1.948901, 20.066838], [8.974411, -0.243471, 20.789851], [7.427639, 6.252317, 0.419829], [9.077795, 4.058629, 1.146292], [7.425771, 1.828158, 1.838186], [9.071932, 6.966258, 2.631246], [7.414864, 4.801737, 3.473294], [9.069335, 2.541424, 3.994685], [7.42485, 0.260838, 4.74515], [9.004267, 2.834389, 15.161937], [7.351395, 0.510116, 15.171752], [9.025786, 5.737101, 13.832506], [7.369012, 3.451412, 13.101661], [9.024482, 1.184202, 12.586404], [7.379469, 6.376388, 11.703695], [9.031528, 4.139838, 10.944227], [7.384323, 1.887293, 10.270892], [9.045071, -0.345131, 9.485312], [7.394787, 4.848143, 8.623305], [9.038493, 2.587124, 8.115767], [7.362225, 0.289517, 7.372255], [9.043987, 5.509264, 6.046393], [7.394852, 3.165722, 6.051146]]}}, {"cell": "Σ5(210) tilt boundary with one Nb", "site": "in place of one Ta, 0.0 Å from site 1, 16 neighbours at 2.83–3.79 Å and the next at 4.85", "energy_from_the_grain_eV": -0.022, "k_mesh": [3, 5, 2], "energy_eV": -829928.1440268274, "stress_GPa": [[0.724, -0.0003, -0.2021], [-0.0003, 1.061, 0.3283], [-0.2021, 0.3283, 0.9236]], "total_site_moment_bohr_magnetons": 0.0, "start_made_by": "relaxation in the learned potential PET-OMat", "start_angstrom": {"symbols": ["Ta", "Ta", "Ta", "Ta", "Ta", "Ta", "Ta", "Ta", "Ta", "Ta", "Ta", "Ta", "Ta", "Ta", "Ta", "Ta", "Ta", "Ta", "Ta", "Ta", "Ta", "Ta", "Ta", "Ta", "Ta", "Ta", "Ta", "Ta", "Ta", "Ta", "Ta", "Ta", "Ta", "Ta", "Ta", "Ta", "Ta", "Ta", "Ta", "Ta", "Ta", "Ta", "Ta", "Nb", "Ta", "Ta", "Ta", "Ta", "Ta", "Ta", "Ta", "Ta", "Ta", "Ta", "Ta", "Ta", "Ta", "Ta", "Ta", "Ta", "Ta", "Ta", "Ta", "Ta", "Ta", "Ta", "Ta", "Ta", "Ta", "Ta", "Ta", "Ta", "Ta", "Ta", "Ta", "Ta", "Ta", "Ta", "Ta", "Ta", "Ta", "Ta", "Ta", "Ta"], "cell": [[9.9156, 0.0, 0.0], [0.0, 7.390652, 0.0], [-0.110173, -1.354953, 21.16825]], "positions": [[2.340144, 5.752799, 16.46697], [0.715946, 3.473214, 17.215804], [2.370444, 1.213283, 17.740288], [0.709938, -0.949259, 18.579853], [2.35676, 4.183863, 19.370327], [0.707117, 1.953086, 20.067575], [2.357777, -0.239085, 20.79098], [0.811565, 6.255947, 0.419937], [2.464482, 4.064226, 1.143762], [0.80977, 1.83324, 1.842953], [2.45938, 6.967217, 2.629861], [0.805473, 4.803895, 3.47134], [2.457794, 2.541876, 3.992071], [0.805516, 0.263105, 4.738521], [2.40558, 2.819038, 15.160535], [0.721808, 0.505297, 15.183065], [2.439851, 5.731492, 13.834266], [0.772727, 3.452699, 13.100414], [2.416748, 1.1782, 12.591729], [0.774648, 6.372304, 11.704572], [2.428137, 4.135007, 10.935479], [0.774929, 1.883127, 10.275277], [2.429386, -0.352314, 9.499128], [0.781115, 4.842221, 8.61964], [2.433777, 2.568971, 8.112995], [0.774103, 0.288419, 7.37173], [2.446922, 5.514586, 6.033215], [0.793414, 3.189972, 6.052738], [5.66077, 5.758052, 16.467488], [4.019, 3.485076, 17.22295], [5.674195, 1.214188, 17.739374], [4.014649, -0.950894, 18.580279], [5.665331, 4.184222, 19.369879], [4.012043, 1.952751, 20.06632], [5.663103, -0.23898, 20.790869], [4.117209, 6.256404, 0.420197], [5.769357, 4.064066, 1.143623], [4.115191, 1.833226, 1.843019], [5.764475, 6.967112, 2.629975], [4.110951, 4.804161, 3.471429], [5.763111, 2.542007, 3.992281], [4.110224, 0.263125, 4.7384], [5.689944, 2.817414, 15.159687], [4.043858, 0.505724, 15.182452], [5.76456, 5.726396, 13.834906], [4.076366, 3.460525, 13.091472], [5.721452, 1.176677, 12.591547], [4.079865, 6.370865, 11.705937], [5.736366, 4.135062, 10.934939], [4.079382, 1.882331, 10.275551], [5.734276, -0.352296, 9.499606], [4.086517, 4.842266, 8.61888], [5.738696, 2.568784, 8.112762], [4.07989, 0.28807, 7.371712], [5.752074, 5.514046, 6.031577], [4.098283, 3.189286, 6.05243], [8.961508, 5.753502, 16.467443], [7.321529, 3.47713, 17.214422], [8.979167, 1.215233, 17.740582], [7.320024, -0.949207, 18.579572], [8.968567, 4.182694, 19.368703], [7.31673, 1.953085, 20.067079], [8.968013, -0.239467, 20.790627], [7.422492, 6.255968, 0.419903], [9.074543, 4.063929, 1.143028], [7.420471, 1.833168, 1.842979], [9.069737, 6.96693, 2.630552], [7.416185, 4.803808, 3.471179], [9.068371, 2.541597, 3.992426], [7.414962, 0.262928, 4.738661], [9.004259, 2.839544, 15.160912], [7.368495, 0.503364, 15.177647], [9.057614, 5.733265, 13.835613], [7.37983, 3.449311, 13.097782], [9.028599, 1.179052, 12.591602], [7.385091, 6.372499, 11.705191], [9.040505, 4.134146, 10.936238], [7.384393, 1.883123, 10.275105], [9.039702, -0.352024, 9.499555], [7.391698, 4.842156, 8.61889], [9.044175, 2.568764, 8.113379], [7.385207, 0.287955, 7.372091], [9.057172, 5.515116, 6.029958], [7.403996, 3.189555, 6.052737]]}, "relaxed_by_dft_angstrom": {"symbols": ["Ta", "Ta", "Ta", "Ta", "Ta", "Ta", "Ta", "Ta", "Ta", "Ta", "Ta", "Ta", "Ta", "Ta", "Ta", "Ta", "Ta", "Ta", "Ta", "Ta", "Ta", "Ta", "Ta", "Ta", "Ta", "Ta", "Ta", "Ta", "Ta", "Ta", "Ta", "Ta", "Ta", "Ta", "Ta", "Ta", "Ta", "Ta", "Ta", "Ta", "Ta", "Ta", "Ta", "Nb", "Ta", "Ta", "Ta", "Ta", "Ta", "Ta", "Ta", "Ta", "Ta", "Ta", "Ta", "Ta", "Ta", "Ta", "Ta", "Ta", "Ta", "Ta", "Ta", "Ta", "Ta", "Ta", "Ta", "Ta", "Ta", "Ta", "Ta", "Ta", "Ta", "Ta", "Ta", "Ta", "Ta", "Ta", "Ta", "Ta", "Ta", "Ta", "Ta", "Ta"], "cell": [[9.9156, 0.0, 0.0], [0.0, 7.390652, 0.0], [-0.110173, -1.354953, 21.16825]], "positions": [[2.362903, 5.745724, 16.471923], [0.723451, 3.467302, 17.21806], [2.372464, 1.208215, 17.744107], [0.715582, -0.955091, 18.579672], [2.362384, 4.184024, 19.371429], [0.710236, 1.954267, 20.066474], [2.360154, -0.238091, 20.791294], [0.815024, 6.25794, 0.421113], [2.465837, 4.065874, 1.144684], [0.812815, 1.835874, 1.839156], [2.46223, 6.973998, 2.629255], [0.805021, 4.810634, 3.473263], [2.457782, 2.550071, 3.990085], [0.811351, 0.268098, 4.74082], [2.403738, 2.822295, 15.160323], [0.72858, 0.505825, 15.170823], [2.419854, 5.724833, 13.835966], [0.763786, 3.443028, 13.101833], [2.413875, 1.177807, 12.577566], [0.767204, 6.370122, 11.708443], [2.421786, 4.134256, 10.94101], [0.772563, 1.885993, 10.267422], [2.42642, -0.35105, 9.500413], [0.779586, 4.842083, 8.624442], [2.43119, 2.575796, 8.110296], [0.772557, 0.290937, 7.371835], [2.444553, 5.510041, 6.043408], [0.79122, 3.183394, 6.048944], [5.669688, 5.74903, 16.47013], [4.026111, 3.473162, 17.226953], [5.680108, 1.209583, 17.7445], [4.021575, -0.955915, 18.589266], [5.671472, 4.184326, 19.371292], [4.015326, 1.953387, 20.06688], [5.668671, -0.237903, 20.791241], [4.120445, 6.257842, 0.422033], [5.771637, 4.066065, 1.144624], [4.117993, 1.836397, 1.840179], [5.767379, 6.973973, 2.62942], [4.110479, 4.810695, 3.472625], [5.763186, 2.550022, 3.989989], [4.116459, 0.269512, 4.741636], [5.690239, 2.823918, 15.159174], [4.046955, 0.52341, 15.16021], [5.733033, 5.7223, 13.834596], [4.066885, 3.446688, 13.091735], [5.720447, 1.176996, 12.577915], [4.071953, 6.369621, 11.703142], [5.730442, 4.13385, 10.941017], [4.077517, 1.885952, 10.266107], [5.732321, -0.350956, 9.500637], [4.084319, 4.841954, 8.623236], [5.737103, 2.575533, 8.110421], [4.07842, 0.291173, 7.371722], [5.749996, 5.510115, 6.042158], [4.097237, 3.185519, 6.048795], [8.978553, 5.743449, 16.467398], [7.32829, 3.469239, 17.216716], [8.983119, 1.209107, 17.737669], [7.326782, -0.954323, 18.578887], [8.974052, 4.18522, 19.370084], [7.320267, 1.954397, 20.066238], [8.972037, -0.238971, 20.788511], [7.425887, 6.258287, 0.420904], [9.076444, 4.066196, 1.143784], [7.422984, 1.835928, 1.839375], [9.072516, 6.974228, 2.628656], [7.416144, 4.810568, 3.473248], [9.068362, 2.549291, 3.98943], [7.421812, 0.268328, 4.741076], [9.005086, 2.831949, 15.160849], [7.363996, 0.50727, 15.173982], [9.029376, 5.724626, 13.836892], [7.370829, 3.440864, 13.101016], [9.026127, 1.176791, 12.585883], [7.377728, 6.369447, 11.70722], [9.034496, 4.134611, 10.9418], [7.382343, 1.885898, 10.267352], [9.037392, -0.351949, 9.501675], [7.389286, 4.842063, 8.624372], [9.041983, 2.576025, 8.11195], [7.384116, 0.290637, 7.372047], [9.05514, 5.509967, 6.046774], [7.402738, 3.183629, 6.048943]]}}], "run_times": ["r²SCAN equation of state in the DFT code (1 atoms): 13 s on 16 vCPUs (Intel Xeon).", "vibrations with the learned potential PET-OMat (128 atoms): 99 s on 16 vCPUs (AMD EPYC).", "search for sites, and vibrations, with the learned potential PET-OMat, 4 runs (80 to 128 atoms): 137 to 223 s each on 16 vCPUs (AMD EPYC).", "r²SCAN relaxation, 14 runs (80 to 128 atoms): 41 to 967 s each on 16 vCPUs (AMD EPYC, Intel Xeon).", "search for the boundary's structure with the learned potential PET-OMat, 3 runs (80 to 108 atoms): 35 to 61 s each on 16 vCPUs (AMD EPYC)."]}